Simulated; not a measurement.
{"material": "Si in Ir at 550 K", "family": "solutes at the grain boundaries of liners, plugs and other chip metals", "design": {"metal": "Ir", "solute": "Si", "kelvin": 550}, "subject": "A solute's segregation to high-angle grain boundaries of a metal", "method": "The DFT code: r²SCAN with PAW at 420 eV and Gaussian smearing of 0.2 eV, extrapolated to none, with spin where the host is Co, and a starting spin on solutes that may keep one. One solute lies in a crystal of 96 to 128 atoms, or at one of three high-angle boundaries in a periodic bicrystal of 80 to 112. The learned potential PET-OMat (or PET-MAD, for Ti, and for O and F in Co, Mo and W) picks up to four sites at each, and DFT relaxes them. The boundaries' widths, the harmonic vibrations and the thermal expansion come from such a potential. White and Coghlan's isotherm combines the sites. Each energy is corrected, from DFT's stress, for the strain that the cell would release if the grain could swell or the boundary widen. The boundary's stiffness is the potential's.", "check_against_measurements": {"summary": "No usable free energy of one solute was found measured in any of these metals, so the checks are on others. On fourteen pairs in Cu, Ni, Al, Pt and Nb, the change between two solutes was 0.28 eV off, against 0.46 for predicting no change, and on ten in Fe it was 0.55 against 0.35, mostly since P and S were 1.1 and 0.7 eV too strong, with nearly every large change in the right direction. The measured values were about 0.6 of ours, so the error grows with the strength. Four pairs in hcp metals were checked, which is too few for a verdict. Ca and Y in Mg (−0.37 and −0.25 eV) were near the −0.32 and −0.27 that we derived from single boundaries' profiles (Mouhib 2024, whose own value from the peak is about −0.16, and Robson 2016). Co and Cr in Zr were too strong by 1.2 and 0.5 eV, against tracer diffusion's −0.07 and 0 (Corvalán Moya 2007), and the cause is unchecked. In an as-grown Ru film, which needn't be at equilibrium, one impurity that segregates in our calculation wasn't enriched at the boundaries (Wang and co-workers). Nothing checks the deepest site or the added volume, and the clean boundaries' energies, which the reports print, failed a check against hot metals, by threefold in W and Mo.", "properties": {"free energy of segregation to the boundaries": {"bar": "unchecked", "least_change_taken_as_resolved": "0.7 eV"}}, "failed": {"a clean boundary's energy": "an error in a change of 0.60 in the logarithm, against a bar of 0.30 and 0.50 for predicting no change"}}, "limits": "Three ordered boundaries stand for a polycrystal's. The sites fill independently, so solutes neither attract nor repel one another, beyond their own images 5 to 10 Å away. Whether the solute would dissolve or precipitate isn't tested. A site is set aside if the boundary rebuilds around it and stays so without the solute. In the small cell one grain can slide about 1 Å towards a solute. Such sites are kept, and their number is rough. A solute with no preference comes out near −0.05 eV, since the sites that are counted can make several monolayers. The boundaries in Ti, hcp Co and Au include twins or other boundaries of low energy, since some that are more general rebuild in the potential. r²SCAN in the DFT code gives hcp Co a fault of −75 mJ/m², against a measured 27 (Korner 1983), and magnetises Pd, which is held nonmagnetic here. The causes are unchecked. A solute with spin starts from one state in each cell, and no lower one is sought. In test cells of non-magnetic metals, of which only Cu's had a grain boundary, other starts lowered none by more than 0.13 eV, except Co in Au (0.7 eV). At the twist boundaries of Ti and hcp Co, the k-mesh lacks some of the cell's symmetry along its long axis, which the DFT code may warn of. The effect wasn't measured.", "values": [{"property": "volume that one dissolved atom adds", "value": -1.758, "unit": "Å³"}, {"property": "free energy of segregation to the boundaries", "value": -0.936, "unit": "eV"}, {"property": "segregation energy at the deepest site that was calculated", "value": -1.4, "unit": "eV"}], "free_energy_of_segregation_eV_by_kelvin": {"400": -1.005, "500": -0.955, "600": -0.919, "700": -0.888, "800": -0.86, "900": -0.833}, "report": "Ir is fcc here, with a = 3.844 Å and a bulk modulus of 377 GPa.\nIn the grain, Si (in place of one Ir, 12 neighbours at 2.70 Å and the next at 3.84) changes the volume by -1.76 Å³, or -12% of one Ir atom's. The learned potential PET-OMat relaxed that cell, and r²SCAN relaxed it further.\nThe energy to move one Si from the grain to each site, without vibrations, so that a negative one attracts it. The learned potential PET-OMat picked and first relaxed these sites, and r²SCAN in the DFT code relaxed them further wherever its forces asked for that. A site's number names a place in that clean boundary, and is the same for every solute in this metal. Its count can take in other sites that are nearly alike.\n  Σ5(210) tilt, clean 1.67 J/m² at 0 K:\n    -1.40 eV, counted as 6.1 sites/nm² (in place of one Ir, 0.2 Å from site 2, 10 neighbours at 2.33–3.03 Å and the next at 3.64)\n    -1.27 eV, counted as 6.1 sites/nm² (in place of one Ir, 0.2 Å from site 1, 10 neighbours at 2.34–3.07 Å and the next at 3.61)\n    -0.89 eV, counted as 6.1 sites/nm² (interstitial, 7 neighbours at 2.28–2.47 Å and the next at 2.80)\n  Σ9(221) tilt, clean 1.33 J/m² at 0 K:\n    -0.88 eV, counted as 9.0 sites/nm² (interstitial, with like sites only 2.72 Å apart, 8 neighbours at 2.23–2.56 Å and the next at 3.37)\n    -0.57 eV, counted as 9.0 sites/nm² (in place of one Ir, 0.1 Å from site 2, with like sites only 2.72 Å apart, 10 neighbours at 2.45–2.89 Å and the next at 3.40)\n    -0.43 eV, counted as 9.0 sites/nm² (in place of one Ir, 0.0 Å from site 1, with like sites only 2.72 Å apart, 10 neighbours at 2.42–2.77 Å and the next at 3.73)\n  Σ5(100) twist, clean 1.35 J/m² at 0 K:\n    -0.81 eV, counted as 21.7 sites/nm² (in place of one Ir, 0.1 Å from site 1, with like sites only 2.50 Å apart, 10 neighbours at 2.37–2.82 Å and the next at 3.64)\n    -0.17 eV, counted as 21.7 sites/nm² (in place of one Ir, 0.1 Å from site 3, with like sites only 2.70 Å apart, 12 neighbours at 2.53–2.82 Å and the next at 3.77)\nTo the three boundaries together, at 550 K and a quarter of a monolayer, the free energy of segregation is -0.94 eV. It would be -1.09 without the vibrations and thermal expansion, which are the learned potential's, on the structures that it relaxed.", "cells": [{"cell": "clean grain", "k_mesh": [6, 6, 6], "energy_eV": -1290461.7079003535, "stress_GPa": [[-0.1337, -0.0, -0.0], [-0.0, -0.1337, 0.0], [-0.0, 0.0, -0.1337]], "total_site_moment_bohr_magnetons": 0.0, "start_made_by": "the ideal lattice", "start_angstrom": {"symbols": ["Ir", "Ir", "Ir", "Ir", "Ir", "Ir", "Ir", "Ir", "Ir", "Ir", "Ir", "Ir", "Ir", "Ir", "Ir", "Ir", "Ir", "Ir", "Ir", "Ir", "Ir", "Ir", "Ir", "Ir", "Ir", "Ir", "Ir", "Ir", "Ir", "Ir", "Ir", "Ir", "Ir", "Ir", "Ir", "Ir", "Ir", "Ir", "Ir", "Ir", "Ir", "Ir", "Ir", "Ir", "Ir", "Ir", "Ir", "Ir", "Ir", "Ir", "Ir", "Ir", "Ir", "Ir", "Ir", "Ir", "Ir", "Ir", "Ir", "Ir", "Ir", "Ir", "Ir", "Ir", "Ir", "Ir", "Ir", "Ir", "Ir", "Ir", "Ir", "Ir", "Ir", "Ir", "Ir", "Ir", "Ir", "Ir", "Ir", "Ir", "Ir", "Ir", "Ir", "Ir", "Ir", "Ir", "Ir", "Ir", "Ir", "Ir", "Ir", "Ir", "Ir", "Ir", "Ir", "Ir", "Ir", "Ir", "Ir", "Ir", "Ir", "Ir", "Ir", "Ir", "Ir", "Ir", "Ir", "Ir"], "cell": [[11.5329, 0.0, 0.0], [0.0, 11.5329, 0.0], [0.0, 0.0, 11.5329]], "positions": [[0.0, 0.0, 0.0], [0.0, 1.92215, 1.92215], [1.92215, 0.0, 1.92215], [1.92215, 1.92215, 0.0], [0.0, 0.0, 3.8443], [0.0, 1.92215, 5.76645], [1.92215, 0.0, 5.76645], [1.92215, 1.92215, 3.8443], [0.0, 0.0, 7.6886], [0.0, 1.92215, 9.61075], [1.92215, 0.0, 9.61075], [1.92215, 1.92215, 7.6886], [0.0, 3.8443, 0.0], [0.0, 5.76645, 1.92215], [1.92215, 3.8443, 1.92215], [1.92215, 5.76645, 0.0], [0.0, 3.8443, 3.8443], [0.0, 5.76645, 5.76645], [1.92215, 3.8443, 5.76645], [1.92215, 5.76645, 3.8443], [0.0, 3.8443, 7.6886], [0.0, 5.76645, 9.61075], [1.92215, 3.8443, 9.61075], [1.92215, 5.76645, 7.6886], [0.0, 7.6886, 0.0], [0.0, 9.61075, 1.92215], [1.92215, 7.6886, 1.92215], [1.92215, 9.61075, 0.0], [0.0, 7.6886, 3.8443], [0.0, 9.61075, 5.76645], [1.92215, 7.6886, 5.76645], [1.92215, 9.61075, 3.8443], [0.0, 7.6886, 7.6886], [0.0, 9.61075, 9.61075], [1.92215, 7.6886, 9.61075], [1.92215, 9.61075, 7.6886], [3.8443, 0.0, 0.0], [3.8443, 1.92215, 1.92215], [5.76645, 0.0, 1.92215], [5.76645, 1.92215, 0.0], [3.8443, 0.0, 3.8443], [3.8443, 1.92215, 5.76645], [5.76645, 0.0, 5.76645], [5.76645, 1.92215, 3.8443], [3.8443, 0.0, 7.6886], [3.8443, 1.92215, 9.61075], [5.76645, 0.0, 9.61075], [5.76645, 1.92215, 7.6886], [3.8443, 3.8443, 0.0], [3.8443, 5.76645, 1.92215], [5.76645, 3.8443, 1.92215], [5.76645, 5.76645, 0.0], [3.8443, 3.8443, 3.8443], [3.8443, 5.76645, 5.76645], [5.76645, 3.8443, 5.76645], [5.76645, 5.76645, 3.8443], [3.8443, 3.8443, 7.6886], [3.8443, 5.76645, 9.61075], [5.76645, 3.8443, 9.61075], [5.76645, 5.76645, 7.6886], [3.8443, 7.6886, 0.0], [3.8443, 9.61075, 1.92215], [5.76645, 7.6886, 1.92215], [5.76645, 9.61075, 0.0], [3.8443, 7.6886, 3.8443], [3.8443, 9.61075, 5.76645], [5.76645, 7.6886, 5.76645], [5.76645, 9.61075, 3.8443], [3.8443, 7.6886, 7.6886], [3.8443, 9.61075, 9.61075], [5.76645, 7.6886, 9.61075], [5.76645, 9.61075, 7.6886], [7.6886, 0.0, 0.0], [7.6886, 1.92215, 1.92215], [9.61075, 0.0, 1.92215], [9.61075, 1.92215, 0.0], [7.6886, 0.0, 3.8443], [7.6886, 1.92215, 5.76645], [9.61075, 0.0, 5.76645], [9.61075, 1.92215, 3.8443], [7.6886, 0.0, 7.6886], [7.6886, 1.92215, 9.61075], [9.61075, 0.0, 9.61075], [9.61075, 1.92215, 7.6886], [7.6886, 3.8443, 0.0], [7.6886, 5.76645, 1.92215], [9.61075, 3.8443, 1.92215], [9.61075, 5.76645, 0.0], [7.6886, 3.8443, 3.8443], [7.6886, 5.76645, 5.76645], [9.61075, 3.8443, 5.76645], [9.61075, 5.76645, 3.8443], [7.6886, 3.8443, 7.6886], [7.6886, 5.76645, 9.61075], [9.61075, 3.8443, 9.61075], [9.61075, 5.76645, 7.6886], [7.6886, 7.6886, 0.0], [7.6886, 9.61075, 1.92215], [9.61075, 7.6886, 1.92215], [9.61075, 9.61075, 0.0], [7.6886, 7.6886, 3.8443], [7.6886, 9.61075, 5.76645], [9.61075, 7.6886, 5.76645], [9.61075, 9.61075, 3.8443], [7.6886, 7.6886, 7.6886], [7.6886, 9.61075, 9.61075], [9.61075, 7.6886, 9.61075], [9.61075, 9.61075, 7.6886]]}, "relaxed_by_dft_angstrom": {"symbols": ["Ir", "Ir", "Ir", "Ir", "Ir", "Ir", "Ir", "Ir", "Ir", "Ir", "Ir", "Ir", "Ir", "Ir", "Ir", "Ir", "Ir", "Ir", "Ir", "Ir", "Ir", "Ir", "Ir", "Ir", "Ir", "Ir", "Ir", "Ir", "Ir", "Ir", "Ir", "Ir", "Ir", "Ir", "Ir", "Ir", "Ir", "Ir", "Ir", "Ir", "Ir", "Ir", "Ir", "Ir", "Ir", "Ir", "Ir", "Ir", "Ir", "Ir", "Ir", "Ir", "Ir", "Ir", "Ir", "Ir", "Ir", "Ir", "Ir", "Ir", "Ir", "Ir", "Ir", "Ir", "Ir", "Ir", "Ir", "Ir", "Ir", "Ir", "Ir", "Ir", "Ir", "Ir", "Ir", "Ir", "Ir", "Ir", "Ir", "Ir", "Ir", "Ir", "Ir", "Ir", "Ir", "Ir", "Ir", "Ir", "Ir", "Ir", "Ir", "Ir", "Ir", "Ir", "Ir", "Ir", "Ir", "Ir", "Ir", "Ir", "Ir", "Ir", "Ir", "Ir", "Ir", "Ir", "Ir", "Ir"], "cell": [[11.5329, 0.0, 0.0], [0.0, 11.5329, 0.0], [0.0, 0.0, 11.5329]], "positions": [[-0.0, -0.0, -0.0], [-0.0, 1.92215, 1.92215], [1.92215, -0.0, 1.92215], [1.92215, 1.92215, -0.0], [-0.0, -0.0, 3.8443], [-0.0, 1.92215, 5.76645], [1.92215, -0.0, 5.76645], [1.92215, 1.92215, 3.8443], [-0.0, -0.0, 7.6886], [-0.0, 1.92215, 9.61075], [1.92215, -0.0, 9.61075], [1.92215, 1.92215, 7.6886], [-0.0, 3.8443, -0.0], [-0.0, 5.76645, 1.92215], [1.92215, 3.8443, 1.92215], [1.92215, 5.76645, -0.0], [-0.0, 3.8443, 3.8443], [-0.0, 5.76645, 5.76645], [1.92215, 3.8443, 5.76645], [1.92215, 5.76645, 3.8443], [-0.0, 3.8443, 7.6886], [-0.0, 5.76645, 9.61075], [1.92215, 3.8443, 9.61075], [1.92215, 5.76645, 7.6886], [-0.0, 7.6886, -0.0], [-0.0, 9.61075, 1.92215], [1.92215, 7.6886, 1.92215], [1.92215, 9.61075, -0.0], [-0.0, 7.6886, 3.8443], [-0.0, 9.61075, 5.76645], [1.92215, 7.6886, 5.76645], [1.92215, 9.61075, 3.8443], [-0.0, 7.6886, 7.6886], [-0.0, 9.61075, 9.61075], [1.92215, 7.6886, 9.61075], [1.92215, 9.61075, 7.6886], [3.8443, -0.0, -0.0], [3.8443, 1.92215, 1.92215], [5.76645, -0.0, 1.92215], [5.76645, 1.92215, -0.0], [3.8443, -0.0, 3.8443], [3.8443, 1.92215, 5.76645], [5.76645, -0.0, 5.76645], [5.76645, 1.92215, 3.8443], [3.8443, -0.0, 7.6886], [3.8443, 1.92215, 9.61075], [5.76645, -0.0, 9.61075], [5.76645, 1.92215, 7.6886], [3.8443, 3.8443, -0.0], [3.8443, 5.76645, 1.92215], [5.76645, 3.8443, 1.92215], [5.76645, 5.76645, -0.0], [3.8443, 3.8443, 3.8443], [3.8443, 5.76645, 5.76645], [5.76645, 3.8443, 5.76645], [5.76645, 5.76645, 3.8443], [3.8443, 3.8443, 7.6886], [3.8443, 5.76645, 9.61075], [5.76645, 3.8443, 9.61075], [5.76645, 5.76645, 7.6886], [3.8443, 7.6886, -0.0], [3.8443, 9.61075, 1.92215], [5.76645, 7.6886, 1.92215], [5.76645, 9.61075, -0.0], [3.8443, 7.6886, 3.8443], [3.8443, 9.61075, 5.76645], [5.76645, 7.6886, 5.76645], [5.76645, 9.61075, 3.8443], [3.8443, 7.6886, 7.6886], [3.8443, 9.61075, 9.61075], [5.76645, 7.6886, 9.61075], [5.76645, 9.61075, 7.6886], [7.6886, -0.0, -0.0], [7.6886, 1.92215, 1.92215], [9.61075, -0.0, 1.92215], [9.61075, 1.92215, -0.0], [7.6886, -0.0, 3.8443], [7.6886, 1.92215, 5.76645], [9.61075, -0.0, 5.76645], [9.61075, 1.92215, 3.8443], [7.6886, -0.0, 7.6886], [7.6886, 1.92215, 9.61075], [9.61075, -0.0, 9.61075], [9.61075, 1.92215, 7.6886], [7.6886, 3.8443, -0.0], [7.6886, 5.76645, 1.92215], [9.61075, 3.8443, 1.92215], [9.61075, 5.76645, -0.0], [7.6886, 3.8443, 3.8443], [7.6886, 5.76645, 5.76645], [9.61075, 3.8443, 5.76645], [9.61075, 5.76645, 3.8443], [7.6886, 3.8443, 7.6886], [7.6886, 5.76645, 9.61075], [9.61075, 3.8443, 9.61075], [9.61075, 5.76645, 7.6886], [7.6886, 7.6886, -0.0], [7.6886, 9.61075, 1.92215], [9.61075, 7.6886, 1.92215], [9.61075, 9.61075, -0.0], [7.6886, 7.6886, 3.8443], [7.6886, 9.61075, 5.76645], [9.61075, 7.6886, 5.76645], [9.61075, 9.61075, 3.8443], [7.6886, 7.6886, 7.6886], [7.6886, 9.61075, 9.61075], [9.61075, 7.6886, 9.61075], [9.61075, 9.61075, 7.6886]]}}, {"cell": "grain with one Si", "site": "in place of one Ir, 12 neighbours at 2.70 Å and the next at 3.84", "energy_from_the_grain_eV": 0.0, "k_mesh": [6, 6, 6], "energy_eV": -1279152.5055469114, "stress_GPa": [[0.2987, -0.0, -0.0], [-0.0, 0.2987, -0.0], [-0.0, -0.0, 0.2987]], "total_site_moment_bohr_magnetons": 0.0, "start_made_by": "relaxation in the learned potential PET-OMat", "start_angstrom": {"symbols": ["Si", "Ir", "Ir", "Ir", "Ir", "Ir", "Ir", "Ir", "Ir", "Ir", "Ir", "Ir", "Ir", "Ir", "Ir", "Ir", "Ir", "Ir", "Ir", "Ir", "Ir", "Ir", "Ir", "Ir", "Ir", "Ir", "Ir", "Ir", "Ir", "Ir", "Ir", "Ir", "Ir", "Ir", "Ir", "Ir", "Ir", "Ir", "Ir", "Ir", "Ir", "Ir", "Ir", "Ir", "Ir", "Ir", "Ir", "Ir", "Ir", "Ir", "Ir", "Ir", "Ir", "Ir", "Ir", "Ir", "Ir", "Ir", "Ir", "Ir", "Ir", "Ir", "Ir", "Ir", "Ir", "Ir", "Ir", "Ir", "Ir", "Ir", "Ir", "Ir", "Ir", "Ir", "Ir", "Ir", "Ir", "Ir", "Ir", "Ir", "Ir", "Ir", "Ir", "Ir", "Ir", "Ir", "Ir", "Ir", "Ir", "Ir", "Ir", "Ir", "Ir", "Ir", "Ir", "Ir", "Ir", "Ir", "Ir", "Ir", "Ir", "Ir", "Ir", "Ir", "Ir", "Ir", "Ir", "Ir"], "cell": [[11.5329, 0.0, 0.0], [0.0, 11.5329, 0.0], [0.0, 0.0, 11.5329]], "positions": [[0.001142, 0.002503, 0.005775], [0.001142, 1.913525, 1.916796], [1.912163, 0.002503, 1.916796], [1.912163, 1.913525, 0.005775], [0.001142, 0.002503, 3.844474], [0.001142, 1.92436, 5.772225], [1.922999, 0.002503, 5.772225], [1.923466, 1.924827, 3.847974], [0.001142, 0.002503, 7.699976], [0.001142, 1.913525, 9.627654], [1.912163, 0.002503, 9.627654], [1.923466, 1.924827, 7.696476], [0.001142, 3.841202, 0.005775], [0.001142, 5.768953, 1.927632], [1.923466, 3.844702, 1.928099], [1.922999, 5.768953, 0.005775], [0.001142, 3.849748, 3.85302], [0.001142, 5.768953, 5.772225], [1.926277, 3.846477, 5.772225], [1.926277, 5.768953, 3.849749], [0.001142, 3.849748, 7.691431], [0.001142, 5.768953, 9.616818], [1.923466, 3.844702, 9.616351], [1.926277, 5.768953, 7.694701], [0.001142, 7.696704, 0.005775], [0.001142, 9.624382, 1.916796], [1.923466, 7.693205, 1.928099], [1.912163, 9.624382, 0.005775], [0.001142, 7.688159, 3.85302], [0.001142, 9.613547, 5.772225], [1.926277, 7.69143, 5.772225], [1.923466, 9.613079, 3.847974], [0.001142, 7.688159, 7.691431], [0.001142, 9.624382, 9.627654], [1.923466, 7.693205, 9.616351], [1.923466, 9.613079, 7.696476], [3.839841, 0.002503, 0.005775], [3.843341, 1.924827, 1.928099], [5.767592, 0.002503, 1.927632], [5.767592, 1.92436, 0.005775], [3.848386, 0.002503, 3.85302], [3.845116, 1.927638, 5.772225], [5.767592, 0.002503, 5.772225], [5.767592, 1.927638, 3.849749], [3.848386, 0.002503, 7.691431], [3.843341, 1.924827, 9.616351], [5.767592, 0.002503, 9.616818], [5.767592, 1.927638, 7.694701], [3.848386, 3.849748, 0.005775], [3.845116, 5.768953, 1.93091], [5.767592, 3.846477, 1.93091], [5.767592, 5.768953, 0.005775], [3.844163, 3.845524, 3.848796], [3.84694, 5.768953, 5.772225], [5.767592, 3.848302, 5.772225], [5.767592, 5.768953, 3.851573], [3.844163, 3.845524, 7.695654], [3.845116, 5.768953, 9.61354], [5.767592, 3.846477, 9.61354], [5.767592, 5.768953, 7.692877], [3.848386, 7.688159, 0.005775], [3.843341, 9.613079, 1.928099], [5.767592, 7.69143, 1.93091], [5.767592, 9.613547, 0.005775], [3.844163, 7.692383, 3.848796], [3.845116, 9.610268, 5.772225], [5.767592, 7.689605, 5.772225], [5.767592, 9.610268, 3.849749], [3.844163, 7.692383, 7.695654], [3.843341, 9.613079, 9.616351], [5.767592, 7.69143, 9.61354], [5.767592, 9.610268, 7.694701], [7.695343, 0.002503, 0.005775], [7.691843, 1.924827, 1.928099], [9.623021, 0.002503, 1.916796], [9.623021, 1.913525, 0.005775], [7.686797, 0.002503, 3.85302], [7.690068, 1.927638, 5.772225], [9.612185, 0.002503, 5.772225], [9.611718, 1.924827, 3.847974], [7.686797, 0.002503, 7.691431], [7.691843, 1.924827, 9.616351], [9.623021, 0.002503, 9.627654], [9.611718, 1.924827, 7.696476], [7.686797, 3.849748, 0.005775], [7.690068, 5.768953, 1.93091], [9.611718, 3.844702, 1.928099], [9.612185, 5.768953, 0.005775], [7.691021, 3.845524, 3.848796], [7.688244, 5.768953, 5.772225], [9.608907, 3.846477, 5.772225], [9.608907, 5.768953, 3.849749], [7.691021, 3.845524, 7.695654], [7.690068, 5.768953, 9.61354], [9.611718, 3.844702, 9.616351], [9.608907, 5.768953, 7.694701], [7.686797, 7.688159, 0.005775], [7.691843, 9.613079, 1.928099], [9.611718, 7.693205, 1.928099], [9.623021, 9.624382, 0.005775], [7.691021, 7.692383, 3.848796], [7.690068, 9.610268, 5.772225], [9.608907, 7.69143, 5.772225], [9.611718, 9.613079, 3.847974], [7.691021, 7.692383, 7.695654], [7.691843, 9.613079, 9.616351], [9.611718, 7.693205, 9.616351], [9.611718, 9.613079, 7.696476]]}, "relaxed_by_dft_angstrom": {"symbols": ["Si", "Ir", "Ir", "Ir", "Ir", "Ir", "Ir", "Ir", "Ir", "Ir", "Ir", "Ir", "Ir", "Ir", "Ir", "Ir", "Ir", "Ir", "Ir", "Ir", "Ir", "Ir", "Ir", "Ir", "Ir", "Ir", "Ir", "Ir", "Ir", "Ir", "Ir", "Ir", "Ir", "Ir", "Ir", "Ir", "Ir", "Ir", "Ir", "Ir", "Ir", "Ir", "Ir", "Ir", "Ir", "Ir", "Ir", "Ir", "Ir", "Ir", "Ir", "Ir", "Ir", "Ir", "Ir", "Ir", "Ir", "Ir", "Ir", "Ir", "Ir", "Ir", "Ir", "Ir", "Ir", "Ir", "Ir", "Ir", "Ir", "Ir", "Ir", "Ir", "Ir", "Ir", "Ir", "Ir", "Ir", "Ir", "Ir", "Ir", "Ir", "Ir", "Ir", "Ir", "Ir", "Ir", "Ir", "Ir", "Ir", "Ir", "Ir", "Ir", "Ir", "Ir", "Ir", "Ir", "Ir", "Ir", "Ir", "Ir", "Ir", "Ir", "Ir", "Ir", "Ir", "Ir", "Ir", "Ir"], "cell": [[11.5329, 0.0, 0.0], [0.0, 11.5329, 0.0], [0.0, 0.0, 11.5329]], "positions": [[0.001142, 0.002503, 0.005775], [0.001142, 1.908887, 1.912159], [1.907526, 0.002503, 1.912159], [1.907526, 1.908887, 0.005775], [0.001142, 0.002503, 3.844144], [0.001142, 1.923192, 5.772225], [1.92183, 0.002503, 5.772225], [1.923952, 1.925314, 3.846871], [0.001142, 0.002503, 7.700306], [0.001142, 1.908887, 9.632291], [1.907526, 0.002503, 9.632291], [1.923952, 1.925314, 7.697579], [0.001142, 3.840872, 0.005775], [0.001142, 5.768953, 1.926463], [1.923952, 3.843599, 1.928585], [1.92183, 5.768953, 0.005775], [0.001142, 3.852618, 3.85589], [0.001142, 5.768953, 5.772225], [1.926356, 3.846375, 5.772225], [1.926356, 5.768953, 3.849647], [0.001142, 3.852618, 7.68856], [0.001142, 5.768953, 9.617987], [1.923952, 3.843599, 9.615865], [1.926356, 5.768953, 7.694803], [0.001142, 7.697034, 0.005775], [0.001142, 9.62902, 1.912159], [1.923952, 7.694308, 1.928585], [1.907526, 9.62902, 0.005775], [0.001142, 7.685288, 3.85589], [0.001142, 9.614715, 5.772225], [1.926356, 7.691531, 5.772225], [1.923952, 9.612593, 3.846871], [0.001142, 7.685288, 7.68856], [0.001142, 9.62902, 9.632291], [1.923952, 7.694308, 9.615865], [1.923952, 9.612593, 7.697579], [3.839511, 0.002503, 0.005775], [3.842238, 1.925314, 1.928585], [5.767592, 0.002503, 1.926463], [5.767592, 1.923192, 0.005775], [3.851257, 0.002503, 3.85589], [3.845014, 1.927717, 5.772225], [5.767592, 0.002503, 5.772225], [5.767592, 1.927717, 3.849647], [3.851257, 0.002503, 7.68856], [3.842238, 1.925314, 9.615865], [5.767592, 0.002503, 9.617987], [5.767592, 1.927717, 7.694803], [3.851257, 3.852618, 0.005775], [3.845014, 5.768953, 1.930989], [5.767592, 3.846375, 1.930989], [5.767592, 5.768953, 0.005775], [3.84411, 3.845472, 3.848743], [3.846852, 5.768953, 5.772225], [5.767592, 3.848213, 5.772225], [5.767592, 5.768953, 3.851485], [3.84411, 3.845472, 7.695707], [3.845014, 5.768953, 9.613461], [5.767592, 3.846375, 9.613461], [5.767592, 5.768953, 7.692965], [3.851257, 7.685288, 0.005775], [3.842238, 9.612593, 1.928585], [5.767592, 7.691531, 1.930989], [5.767592, 9.614715, 0.005775], [3.84411, 7.692435, 3.848743], [3.845014, 9.610189, 5.772225], [5.767592, 7.689693, 5.772225], [5.767592, 9.610189, 3.849647], [3.84411, 7.692435, 7.695707], [3.842238, 9.612593, 9.615865], [5.767592, 7.691531, 9.613461], [5.767592, 9.610189, 7.694803], [7.695673, 0.002503, 0.005775], [7.692946, 1.925314, 1.928585], [9.627658, 0.002503, 1.912159], [9.627658, 1.908887, 0.005775], [7.683927, 0.002503, 3.85589], [7.69017, 1.927717, 5.772225], [9.613354, 0.002503, 5.772225], [9.611232, 1.925314, 3.846871], [7.683927, 0.002503, 7.68856], [7.692946, 1.925314, 9.615865], [9.627658, 0.002503, 9.632291], [9.611232, 1.925314, 7.697579], [7.683927, 3.852618, 0.005775], [7.69017, 5.768953, 1.930989], [9.611232, 3.843599, 1.928585], [9.613354, 5.768953, 0.005775], [7.691074, 3.845472, 3.848743], [7.688332, 5.768953, 5.772225], [9.608828, 3.846375, 5.772225], [9.608828, 5.768953, 3.849647], [7.691074, 3.845472, 7.695707], [7.69017, 5.768953, 9.613461], [9.611232, 3.843599, 9.615865], [9.608828, 5.768953, 7.694803], [7.683927, 7.685288, 0.005775], [7.692946, 9.612593, 1.928585], [9.611232, 7.694308, 1.928585], [9.627658, 9.62902, 0.005775], [7.691074, 7.692435, 3.848743], [7.69017, 9.610189, 5.772225], [9.608828, 7.691531, 5.772225], [9.611232, 9.612593, 3.846871], [7.691074, 7.692435, 7.695707], [7.692946, 9.612593, 9.615865], [9.611232, 7.694308, 9.615865], [9.611232, 9.612593, 7.697579]]}}, {"cell": "clean Σ5(210) tilt boundary", "k_mesh": [4, 4, 2], "energy_eV": -1051473.5005912539, "stress_GPa": [[4.3526, 0.0093, -0.1325], [0.0093, 4.9771, -0.5506], [-0.1325, -0.5506, -0.8542]], "total_site_moment_bohr_magnetons": 0.0, "start_made_by": "relaxation in the learned potential PET-OMat", "start_angstrom": {"symbols": ["Ir", "Ir", "Ir", "Ir", "Ir", "Ir", "Ir", "Ir", "Ir", "Ir", "Ir", "Ir", "Ir", "Ir", "Ir", "Ir", "Ir", "Ir", "Ir", "Ir", "Ir", "Ir", "Ir", "Ir", "Ir", "Ir", "Ir", "Ir", "Ir", "Ir", "Ir", "Ir", "Ir", "Ir", "Ir", "Ir", "Ir", "Ir", "Ir", "Ir", "Ir", "Ir", "Ir", "Ir", "Ir", "Ir", "Ir", "Ir", "Ir", "Ir", "Ir", "Ir", "Ir", "Ir", "Ir", "Ir", "Ir", "Ir", "Ir", "Ir", "Ir", "Ir", "Ir", "Ir", "Ir", "Ir", "Ir", "Ir", "Ir", "Ir", "Ir", "Ir", "Ir", "Ir", "Ir", "Ir", "Ir", "Ir", "Ir", "Ir", "Ir", "Ir", "Ir", "Ir", "Ir", "Ir", "Ir", "Ir"], "cell": [[7.6886, 0.0, 0.0], [0.0, 8.596116, 0.0], [1.890114, -0.787977, 19.69206]], "positions": [[5.745089, 3.503248, 15.555771], [5.747424, 0.955729, 16.19717], [3.823644, 2.66085, 17.117439], [3.823365, 0.11737, 18.029207], [5.74536, 1.806899, 18.804414], [9.588914, -0.77176, 19.70333], [1.931605, 1.735617, 0.910186], [3.853599, 3.425146, 1.685393], [3.85332, 0.881667, 2.597161], [1.929541, 2.586787, 3.51743], [1.931875, 0.039269, 4.158829], [3.830864, 1.742707, 14.346239], [5.760221, 3.463011, 13.145209], [1.914911, 0.926556, 12.472252], [3.837182, 2.613787, 11.614304], [3.838353, 0.076797, 10.681749], [1.916332, 1.771258, 9.8573], [3.838612, 3.46572, 9.032851], [3.839782, 0.92873, 8.100296], [5.762053, 2.61596, 7.242348], [1.916743, 0.079505, 6.569391], [3.8461, 1.79981, 5.368361], [7.667239, 7.801306, 15.555771], [7.669574, 5.253787, 16.19717], [5.745794, 6.958908, 17.117439], [5.745515, 4.415428, 18.029207], [7.66751, 6.104957, 18.804414], [3.822464, 3.526299, 19.70333], [3.853755, 6.033675, 0.910186], [5.775749, 7.723204, 1.685393], [5.77547, 5.179725, 2.597161], [3.851691, 6.884845, 3.51743], [3.854025, 4.337327, 4.158829], [5.753014, 6.040765, 14.346239], [7.682371, 7.761069, 13.145209], [3.837061, 5.224614, 12.472252], [5.759332, 6.911845, 11.614304], [5.760503, 4.374855, 10.681749], [3.838482, 6.069316, 9.8573], [5.760762, 7.763778, 9.032851], [5.761932, 5.226788, 8.100296], [7.684203, 6.914018, 7.242348], [3.838893, 4.377563, 6.569391], [5.76825, 6.097868, 5.368361], [1.900789, 3.503248, 15.555771], [1.903124, 0.955729, 16.19717], [7.667944, 2.66085, 17.117439], [7.667665, 0.11737, 18.029207], [1.90106, 1.806899, 18.804414], [5.744614, -0.77176, 19.70333], [5.775905, 1.735617, 0.910186], [7.697899, 3.425146, 1.685393], [7.69762, 0.881667, 2.597161], [5.773841, 2.586787, 3.51743], [5.776175, 0.039269, 4.158829], [7.675164, 1.742707, 14.346239], [1.915921, 3.463011, 13.145209], [5.759211, 0.926556, 12.472252], [7.681482, 2.613787, 11.614304], [7.682653, 0.076797, 10.681749], [5.760632, 1.771258, 9.8573], [7.682912, 3.46572, 9.032851], [7.684082, 0.92873, 8.100296], [1.917753, 2.61596, 7.242348], [5.761043, 0.079505, 6.569391], [7.6904, 1.79981, 5.368361], [3.822939, 7.801306, 15.555771], [3.825274, 5.253787, 16.19717], [1.901494, 6.958908, 17.117439], [1.901215, 4.415428, 18.029207], [3.82321, 6.104957, 18.804414], [7.666764, 3.526299, 19.70333], [7.698055, 6.033675, 0.910186], [1.931449, 7.723204, 1.685393], [1.93117, 5.179725, 2.597161], [7.695991, 6.884845, 3.51743], [7.698325, 4.337327, 4.158829], [1.908714, 6.040765, 14.346239], [3.838071, 7.761069, 13.145209], [7.681361, 5.224614, 12.472252], [1.915032, 6.911845, 11.614304], [1.916203, 4.374855, 10.681749], [7.682782, 6.069316, 9.8573], [1.916462, 7.763778, 9.032851], [1.917632, 5.226788, 8.100296], [3.839903, 6.914018, 7.242348], [7.683193, 4.377563, 6.569391], [1.92395, 6.097868, 5.368361]]}, "relaxed_by_dft_angstrom": {"symbols": ["Ir", "Ir", "Ir", "Ir", "Ir", "Ir", "Ir", "Ir", "Ir", "Ir", "Ir", "Ir", "Ir", "Ir", "Ir", "Ir", "Ir", "Ir", "Ir", "Ir", "Ir", "Ir", "Ir", "Ir", "Ir", "Ir", "Ir", "Ir", "Ir", "Ir", "Ir", "Ir", "Ir", "Ir", "Ir", "Ir", "Ir", "Ir", "Ir", "Ir", "Ir", "Ir", "Ir", "Ir", "Ir", "Ir", "Ir", "Ir", "Ir", "Ir", "Ir", "Ir", "Ir", "Ir", "Ir", "Ir", "Ir", "Ir", "Ir", "Ir", "Ir", "Ir", "Ir", "Ir", "Ir", "Ir", "Ir", "Ir", "Ir", "Ir", "Ir", "Ir", "Ir", "Ir", "Ir", "Ir", "Ir", "Ir", "Ir", "Ir", "Ir", "Ir", "Ir", "Ir", "Ir", "Ir", "Ir", "Ir"], "cell": [[7.6886, 0.0, 0.0], [0.0, 8.596116, 0.0], [1.890114, -0.787977, 19.69206]], "positions": [[5.74507, 3.507151, 15.552543], [5.747005, 0.956034, 16.211395], [3.823816, 2.675228, 17.130633], [3.823173, 0.119091, 18.03017], [5.745044, 1.812595, 18.803664], [9.588914, -0.771759, 19.70333], [1.93192, 1.729922, 0.910936], [3.853791, 3.423425, 1.68443], [3.853148, 0.867288, 2.583967], [1.929959, 2.586482, 3.503205], [1.931894, 0.035366, 4.162057], [3.831095, 1.735178, 14.336162], [5.760134, 3.450643, 13.148311], [1.9144, 0.919624, 12.457436], [3.837119, 2.622709, 11.604818], [3.838188, 0.066675, 10.683471], [1.916332, 1.771258, 9.8573], [3.838776, 3.475842, 9.031129], [3.839846, 0.919807, 8.109782], [5.762564, 2.622892, 7.257164], [1.91683, 0.091873, 6.566289], [3.84587, 1.807338, 5.378438], [7.66722, 7.805209, 15.552543], [7.669155, 5.254092, 16.211395], [5.745966, 6.973286, 17.130633], [5.745323, 4.417149, 18.03017], [7.667194, 6.110653, 18.803664], [3.822464, 3.526299, 19.70333], [3.85407, 6.02798, 0.910936], [5.775941, 7.721483, 1.68443], [5.775298, 5.165346, 2.583967], [3.852109, 6.88454, 3.503205], [3.854044, 4.333424, 4.162057], [5.753245, 6.033236, 14.336162], [7.682284, 7.748701, 13.148311], [3.83655, 5.217682, 12.457436], [5.759269, 6.920767, 11.604818], [5.760338, 4.364733, 10.683471], [3.838482, 6.069316, 9.8573], [5.760926, 7.7739, 9.031129], [5.761996, 5.217865, 8.109782], [7.684714, 6.92095, 7.257164], [3.83898, 4.389931, 6.566289], [5.76802, 6.105396, 5.378438], [1.90077, 3.507151, 15.552543], [1.902705, 0.956034, 16.211395], [7.668116, 2.675228, 17.130633], [7.667473, 0.119091, 18.03017], [1.900744, 1.812595, 18.803664], [5.744614, -0.771759, 19.70333], [5.77622, 1.729922, 0.910936], [7.698091, 3.423425, 1.68443], [7.697448, 0.867288, 2.583967], [5.774259, 2.586482, 3.503205], [5.776194, 0.035366, 4.162057], [7.675395, 1.735178, 14.336162], [1.915834, 3.450643, 13.148311], [5.7587, 0.919624, 12.457436], [7.681419, 2.622709, 11.604818], [7.682488, 0.066675, 10.683471], [5.760632, 1.771258, 9.8573], [7.683076, 3.475842, 9.031129], [7.684146, 0.919807, 8.109782], [1.918264, 2.622892, 7.257164], [5.76113, 0.091873, 6.566289], [7.69017, 1.807338, 5.378438], [3.82292, 7.805209, 15.552543], [3.824855, 5.254092, 16.211395], [1.901666, 6.973286, 17.130633], [1.901023, 4.417149, 18.03017], [3.822894, 6.110653, 18.803664], [7.666764, 3.526299, 19.70333], [7.69837, 6.02798, 0.910936], [1.931641, 7.721483, 1.68443], [1.930998, 5.165346, 2.583967], [7.696409, 6.88454, 3.503205], [7.698344, 4.333424, 4.162057], [1.908945, 6.033236, 14.336162], [3.837984, 7.748701, 13.148311], [7.68085, 5.217682, 12.457436], [1.914969, 6.920767, 11.604818], [1.916038, 4.364733, 10.683471], [7.682782, 6.069316, 9.8573], [1.916626, 7.7739, 9.031129], [1.917696, 5.217865, 8.109782], [3.840414, 6.92095, 7.257164], [7.68328, 4.389931, 6.566289], [1.92372, 6.105396, 5.378438]]}}, {"cell": "Σ5(210) tilt boundary with one Si", "site": "in place of one Ir, 0.2 Å from site 2, 10 neighbours at 2.33–3.03 Å and the next at 3.64", "energy_from_the_grain_eV": -1.4, "k_mesh": [4, 4, 2], "energy_eV": -1040165.6732664945, "stress_GPa": [[4.6751, 0.0095, -0.1282], [0.0095, 4.8562, -0.07], [-0.1282, -0.07, 1.012]], "total_site_moment_bohr_magnetons": 0.0, "start_made_by": "relaxation in the learned potential PET-OMat", "start_angstrom": {"symbols": ["Ir", "Ir", "Ir", "Ir", "Ir", "Ir", "Ir", "Ir", "Ir", "Ir", "Ir", "Ir", "Ir", "Ir", "Ir", "Ir", "Ir", "Ir", "Ir", "Ir", "Ir", "Ir", "Ir", "Ir", "Ir", "Ir", "Ir", "Ir", "Ir", "Ir", "Ir", "Ir", "Ir", "Ir", "Ir", "Ir", "Ir", "Ir", "Ir", "Ir", "Ir", "Ir", "Ir", "Ir", "Ir", "Ir", "Ir", "Ir", "Ir", "Ir", "Ir", "Ir", "Ir", "Ir", "Ir", "Ir", "Ir", "Ir", "Ir", "Ir", "Ir", "Ir", "Ir", "Ir", "Ir", "Ir", "Ir", "Ir", "Ir", "Ir", "Ir", "Ir", "Ir", "Ir", "Ir", "Ir", "Ir", "Ir", "Si", "Ir", "Ir", "Ir", "Ir", "Ir", "Ir", "Ir", "Ir", "Ir"], "cell": [[7.6886, 0.0, 0.0], [0.0, 8.596116, 0.0], [1.890114, -0.787977, 19.69206]], "positions": [[5.746945, 3.450138, 15.558713], [5.739153, 0.911646, 16.199037], [3.826591, 2.624827, 17.132124], [3.826222, 0.062183, 17.992838], [5.749297, 1.763762, 18.795768], [9.591681, -0.81397, 19.693836], [1.93561, 1.681856, 0.887902], [3.856198, 3.381905, 1.683158], [3.855572, 0.828537, 2.581254], [1.936845, 2.55137, 3.494648], [1.934199, -0.005224, 4.167318], [3.83033, 1.717599, 14.328695], [5.767055, 3.509858, 13.161543], [1.884581, 0.98062, 12.46722], [3.833925, 2.661817, 11.636262], [3.835353, 0.125698, 10.716216], [1.91374, 1.822517, 9.868631], [3.835557, 3.532715, 9.050786], [3.836348, 0.980125, 8.104874], [5.764347, 2.668986, 7.268286], [1.911003, 0.13965, 6.577194], [3.841853, 1.821019, 5.431366], [7.669998, 7.759291, 15.559387], [7.67171, 5.214458, 16.217187], [5.733576, 6.93167, 17.096427], [5.747868, 4.372098, 18.02382], [7.670806, 6.07417, 18.790719], [3.824854, 3.484137, 19.702021], [3.86059, 5.987335, 0.903565], [5.77956, 7.68244, 1.680492], [5.778073, 5.128998, 2.585582], [3.855281, 6.854113, 3.505026], [3.856171, 4.294855, 4.17274], [5.77068, 6.008364, 14.38168], [7.67833, 7.818467, 13.165525], [3.83363, 5.23506, 12.46125], [5.708749, 6.988978, 11.71383], [5.763905, 4.423278, 10.704186], [3.834995, 6.1253, 9.910301], [5.750834, 7.832739, 9.061697], [5.765093, 5.277569, 8.138466], [7.681327, 6.97402, 7.263227], [3.83525, 4.452375, 6.585219], [5.762846, 6.119467, 5.406887], [1.904726, 3.44996, 15.558639], [1.915969, 0.911712, 16.198631], [7.670682, 2.63064, 17.130237], [7.670409, 0.075514, 18.024908], [1.902672, 1.76329, 18.794669], [5.747375, -0.814291, 19.694007], [5.779148, 1.687105, 0.910192], [7.702257, 3.380793, 1.680654], [7.70158, 0.830761, 2.582055], [5.773983, 2.555269, 3.509759], [5.781279, -0.002906, 4.168131], [7.673522, 1.745898, 14.385721], [1.90145, 3.509818, 13.16172], [5.782936, 0.981493, 12.466963], [7.678648, 2.713086, 11.582505], [7.679155, 0.11748, 10.70313], [5.756215, 1.822658, 9.868518], [7.67956, 3.530311, 9.027917], [7.680927, 0.960432, 8.127897], [1.910237, 2.669024, 7.26726], [5.758603, 0.13882, 6.577922], [7.687756, 1.817237, 5.396208], [3.827634, 7.738413, 15.383271], [3.827339, 5.217226, 16.194608], [1.920064, 6.931829, 17.095367], [1.904531, 4.372291, 18.023053], [3.825715, 6.069857, 18.789013], [7.669761, 3.484883, 19.704947], [7.698402, 5.986649, 0.90358], [1.934523, 7.680786, 1.676701], [1.934669, 5.128798, 2.580502], [7.699633, 6.85214, 3.502914], [7.703574, 4.289822, 4.16732], [1.886365, 6.008382, 14.381196], [3.833045, 7.913305, 13.066073], [7.677376, 5.278731, 12.48054], [1.958352, 6.988485, 11.711915], [1.906239, 4.422473, 10.703927], [7.680037, 6.120975, 9.857814], [1.920263, 7.832999, 9.060236], [1.908185, 5.277423, 8.138184], [3.837437, 6.965822, 7.289156], [7.679244, 4.455043, 6.574414], [1.922898, 6.118662, 5.406465]]}, "relaxed_by_dft_angstrom": {"symbols": ["Ir", "Ir", "Ir", "Ir", "Ir", "Ir", "Ir", "Ir", "Ir", "Ir", "Ir", "Ir", "Ir", "Ir", "Ir", "Ir", "Ir", "Ir", "Ir", "Ir", "Ir", "Ir", "Ir", "Ir", "Ir", "Ir", "Ir", "Ir", "Ir", "Ir", "Ir", "Ir", "Ir", "Ir", "Ir", "Ir", "Ir", "Ir", "Ir", "Ir", "Ir", "Ir", "Ir", "Ir", "Ir", "Ir", "Ir", "Ir", "Ir", "Ir", "Ir", "Ir", "Ir", "Ir", "Ir", "Ir", "Ir", "Ir", "Ir", "Ir", "Ir", "Ir", "Ir", "Ir", "Ir", "Ir", "Ir", "Ir", "Ir", "Ir", "Ir", "Ir", "Ir", "Ir", "Ir", "Ir", "Ir", "Ir", "Si", "Ir", "Ir", "Ir", "Ir", "Ir", "Ir", "Ir", "Ir", "Ir"], "cell": [[7.6886, 0.0, 0.0], [0.0, 8.596116, 0.0], [1.890114, -0.787977, 19.69206]], "positions": [[5.746699, 3.441093, 15.559123], [5.737806, 0.909508, 16.195022], [3.825088, 2.620698, 17.12993], [3.824775, 0.057709, 17.990928], [5.746604, 1.757864, 18.794076], [9.590964, -0.818747, 19.692035], [1.933915, 1.677689, 0.890961], [3.855578, 3.377346, 1.681111], [3.854908, 0.825348, 2.579204], [1.933484, 2.549116, 3.496838], [1.933289, -0.008975, 4.167296], [3.831134, 1.693811, 14.334545], [5.771638, 3.518657, 13.160496], [1.887782, 0.986898, 12.471009], [3.835389, 2.67546, 11.621023], [3.836209, 0.136145, 10.715993], [1.916248, 1.829782, 9.870123], [3.837443, 3.531777, 9.04491], [3.838062, 0.985755, 8.102367], [5.764849, 2.674391, 7.265664], [1.915321, 0.145089, 6.576921], [3.840854, 1.823907, 5.434832], [7.669073, 7.768338, 15.56203], [7.670486, 5.211061, 16.203359], [5.734837, 6.923557, 17.0913], [5.748443, 4.365698, 18.021828], [7.669129, 6.065938, 18.789412], [3.823631, 3.478527, 19.702827], [3.858811, 5.982602, 0.89938], [5.777242, 7.677698, 1.679199], [5.776402, 5.12656, 2.585989], [3.853795, 6.850262, 3.504499], [3.853843, 4.290362, 4.173294], [5.769712, 6.016498, 14.390831], [7.680601, 7.817131, 13.167825], [3.834739, 5.23594, 12.464998], [5.700979, 6.990364, 11.713944], [5.7652, 4.430754, 10.701711], [3.83649, 6.130982, 9.905334], [5.753983, 7.84258, 9.059109], [5.769415, 5.283712, 8.135646], [7.682734, 6.979812, 7.261527], [3.837394, 4.460112, 6.587358], [5.759205, 6.127578, 5.419101], [1.902842, 3.441234, 15.559432], [1.914203, 0.909046, 16.194707], [7.669546, 2.628385, 17.12985], [7.668992, 0.069001, 18.027779], [1.902733, 1.757591, 18.793411], [5.745735, -0.819265, 19.691883], [5.777703, 1.681374, 0.907355], [7.699937, 3.375684, 1.678043], [7.699065, 0.828615, 2.581918], [5.773754, 2.554099, 3.507938], [5.779827, -0.006113, 4.168882], [7.673715, 1.741623, 14.397036], [1.90101, 3.51819, 13.160884], [5.782549, 0.987266, 12.471185], [7.680051, 2.707579, 11.593303], [7.680805, 0.120033, 10.70482], [5.756831, 1.829836, 9.870353], [7.681102, 3.531728, 9.027206], [7.682278, 0.963294, 8.129063], [1.912689, 2.674301, 7.265985], [5.758691, 0.144586, 6.577298], [7.689545, 1.818476, 5.401499], [3.826364, 7.719624, 15.395074], [3.826215, 5.206181, 16.202636], [1.91594, 6.923554, 17.090646], [1.901276, 4.366465, 18.022138], [3.824337, 6.064055, 18.788186], [7.668284, 3.480341, 19.706731], [7.696963, 5.981901, 0.900789], [1.933355, 7.677207, 1.675052], [1.933045, 5.12806, 2.578881], [7.696857, 6.850311, 3.506286], [7.702706, 4.288583, 4.167205], [1.887711, 6.015996, 14.391857], [3.836296, 7.92686, 13.071719], [7.679067, 5.286462, 12.472698], [1.969626, 6.990461, 11.712674], [1.907495, 4.429979, 10.701569], [7.681048, 6.12743, 9.853342], [1.920042, 7.842452, 9.058229], [1.907135, 5.283993, 8.135626], [3.839076, 6.971693, 7.280822], [7.68189, 4.455358, 6.57038], [1.928391, 6.125999, 5.41846]]}}, {"cell": "Σ5(210) tilt boundary with one Si", "site": "in place of one Ir, 0.2 Å from site 1, 10 neighbours at 2.34–3.07 Å and the next at 3.61", "energy_from_the_grain_eV": -1.267, "k_mesh": [4, 4, 2], "energy_eV": -1040165.5413257991, "stress_GPa": [[4.6506, 0.0118, -0.1374], [0.0118, 4.9376, -0.5249], [-0.1374, -0.5249, 0.9737]], "total_site_moment_bohr_magnetons": 0.0, "start_made_by": "relaxation in the learned potential PET-OMat", "start_angstrom": {"symbols": ["Ir", "Ir", "Ir", "Ir", "Ir", "Ir", "Ir", "Ir", "Ir", "Ir", "Ir", "Ir", "Ir", "Ir", "Ir", "Ir", "Ir", "Ir", "Ir", "Ir", "Ir", "Ir", "Si", "Ir", "Ir", "Ir", "Ir", "Ir", "Ir", "Ir", "Ir", "Ir", "Ir", "Ir", "Ir", "Ir", "Ir", "Ir", "Ir", "Ir", "Ir", "Ir", "Ir", "Ir", "Ir", "Ir", "Ir", "Ir", "Ir", "Ir", "Ir", "Ir", "Ir", "Ir", "Ir", "Ir", "Ir", "Ir", "Ir", "Ir", "Ir", "Ir", "Ir", "Ir", "Ir", "Ir", "Ir", "Ir", "Ir", "Ir", "Ir", "Ir", "Ir", "Ir", "Ir", "Ir", "Ir", "Ir", "Ir", "Ir", "Ir", "Ir", "Ir", "Ir", "Ir", "Ir", "Ir", "Ir"], "cell": [[7.6886, 0.0, 0.0], [0.0, 8.596116, 0.0], [1.890114, -0.787977, 19.69206]], "positions": [[5.735458, 3.547897, 15.54935], [5.727345, 0.995699, 16.214004], [3.825089, 2.747812, 17.159686], [3.824955, 0.159624, 18.021162], [5.747438, 1.851569, 18.804495], [9.585822, -0.729785, 19.686281], [1.93347, 1.769012, 0.901994], [3.856426, 3.467586, 1.687607], [3.8529, 0.902945, 2.583106], [1.929858, 2.623257, 3.503691], [1.933332, 0.082949, 4.167725], [3.830887, 1.734452, 14.307972], [5.75866, 3.396812, 13.153803], [1.906705, 0.874716, 12.487103], [3.835331, 2.57733, 11.617884], [3.8363, 0.023992, 10.699918], [1.916643, 1.723538, 9.877143], [3.836729, 3.432367, 9.043932], [3.83846, 0.875981, 8.122275], [5.761182, 2.583013, 7.272341], [1.908816, 0.042435, 6.576417], [3.847358, 1.80933, 5.360333], [7.669757, 7.948295, 15.645506], [7.670224, 5.272683, 16.220115], [5.781755, 7.015215, 17.044809], [5.742266, 4.458672, 18.01896], [7.668438, 6.15613, 18.770901], [3.823961, 3.566728, 19.71068], [3.84789, 6.07997, 0.890809], [5.77747, 7.763102, 1.675507], [5.776963, 5.208026, 2.575094], [3.853342, 6.92053, 3.500102], [3.854843, 4.380352, 4.164152], [5.733713, 5.998045, 14.310611], [7.678773, 7.692345, 13.328362], [3.83468, 5.17746, 12.467155], [5.776334, 6.881147, 11.651719], [5.759811, 4.321027, 10.700887], [3.836702, 6.031243, 9.880483], [5.759812, 7.731246, 9.054144], [5.757392, 5.176512, 8.131786], [7.682275, 6.881154, 7.278055], [3.836688, 4.344333, 6.572733], [5.768089, 6.106712, 5.363879], [1.912024, 3.547608, 15.549579], [1.925789, 0.995359, 16.214826], [7.669218, 2.698267, 17.104324], [7.669385, 0.164543, 18.008616], [1.901622, 1.851923, 18.805099], [5.750964, -0.72931, 19.686048], [5.777691, 1.775824, 0.912272], [7.698642, 3.467432, 1.688401], [7.700545, 0.901487, 2.582071], [5.777426, 2.618967, 3.48757], [5.776804, 0.076679, 4.163875], [7.675148, 1.715069, 14.346376], [1.912794, 3.396538, 13.153641], [5.762399, 0.875178, 12.487244], [7.67961, 2.568926, 11.618121], [7.680161, 0.007709, 10.733091], [5.756566, 1.723875, 9.876997], [7.68145, 3.429691, 9.04606], [7.682109, 0.867883, 8.149107], [1.915938, 2.58238, 7.274273], [5.76447, 0.044772, 6.573985], [7.689291, 1.805732, 5.37803], [3.823516, 7.857943, 15.544722], [3.826485, 5.294722, 16.198367], [1.869178, 7.015626, 17.047079], [1.907785, 4.458456, 18.018931], [3.824899, 6.152339, 18.813647], [7.668178, 3.566313, 19.691929], [7.707903, 6.080154, 0.890781], [1.933604, 7.772564, 1.688131], [1.93232, 5.204248, 2.58294], [7.69813, 6.921027, 3.500752], [7.699791, 4.380912, 4.165355], [1.929206, 5.996604, 14.311016], [3.835564, 7.700794, 13.15246], [7.679213, 5.181131, 12.490641], [1.894208, 6.881077, 11.652778], [1.912732, 4.321368, 10.701101], [7.68076, 6.027252, 9.881487], [1.913894, 7.730775, 9.055958], [1.918871, 5.176907, 8.131558], [3.839155, 6.885486, 7.273025], [7.680899, 4.343604, 6.57505], [1.924132, 6.106615, 5.373781]]}, "relaxed_by_dft_angstrom": {"symbols": ["Ir", "Ir", "Ir", "Ir", "Ir", "Ir", "Ir", "Ir", "Ir", "Ir", "Ir", "Ir", "Ir", "Ir", "Ir", "Ir", "Ir", "Ir", "Ir", "Ir", "Ir", "Ir", "Si", "Ir", "Ir", "Ir", "Ir", "Ir", "Ir", "Ir", "Ir", "Ir", "Ir", "Ir", "Ir", "Ir", "Ir", "Ir", "Ir", "Ir", "Ir", "Ir", "Ir", "Ir", "Ir", "Ir", "Ir", "Ir", "Ir", "Ir", "Ir", "Ir", "Ir", "Ir", "Ir", "Ir", "Ir", "Ir", "Ir", "Ir", "Ir", "Ir", "Ir", "Ir", "Ir", "Ir", "Ir", "Ir", "Ir", "Ir", "Ir", "Ir", "Ir", "Ir", "Ir", "Ir", "Ir", "Ir", "Ir", "Ir", "Ir", "Ir", "Ir", "Ir", "Ir", "Ir", "Ir", "Ir"], "cell": [[7.6886, 0.0, 0.0], [0.0, 8.596116, 0.0], [1.890114, -0.787977, 19.69206]], "positions": [[5.730102, 3.552755, 15.553102], [5.726018, 0.998603, 16.203889], [3.823798, 2.741412, 17.147753], [3.823651, 0.157048, 18.018818], [5.746551, 1.853711, 18.805608], [9.586834, -0.723696, 19.685172], [1.932501, 1.774555, 0.899179], [3.855154, 3.472573, 1.690041], [3.852108, 0.90859, 2.58515], [1.929436, 2.624535, 3.500354], [1.932298, 0.089541, 4.168331], [3.832467, 1.722225, 14.301518], [5.763664, 3.394522, 13.157171], [1.907834, 0.876821, 12.483691], [3.836353, 2.576071, 11.621815], [3.8376, 0.019564, 10.695018], [1.917635, 1.720405, 9.876066], [3.837787, 3.426505, 9.045598], [3.838948, 0.872079, 8.124671], [5.762327, 2.580019, 7.270966], [1.912829, 0.033062, 6.578063], [3.848002, 1.804438, 5.353094], [7.667278, 7.960065, 15.646442], [7.669592, 5.26387, 16.224884], [5.791044, 7.010555, 17.040259], [5.741603, 4.461936, 18.023416], [7.667834, 6.160832, 18.77937], [3.823165, 3.566692, 19.712227], [3.845837, 6.085429, 0.89228], [5.775984, 7.770722, 1.681239], [5.775932, 5.213661, 2.573076], [3.85373, 6.924389, 3.49571], [3.851987, 4.38948, 4.165743], [5.730741, 6.003848, 14.31227], [7.679733, 7.687194, 13.325355], [3.835621, 5.17774, 12.478125], [5.776445, 6.874856, 11.659895], [5.759779, 4.31934, 10.704206], [3.837036, 6.025427, 9.881247], [5.761429, 7.724103, 9.058098], [5.757144, 5.17368, 8.136268], [7.68329, 6.877629, 7.276651], [3.840313, 4.336026, 6.57311], [5.770284, 6.105724, 5.356685], [1.916379, 3.551837, 15.553103], [1.925298, 0.998454, 16.204155], [7.668647, 2.708579, 17.115748], [7.667955, 0.169532, 18.005495], [1.900284, 1.853766, 18.806399], [5.74779, -0.723468, 19.685069], [5.776434, 1.780382, 0.912852], [7.69735, 3.471776, 1.690718], [7.698942, 0.907197, 2.584285], [5.775216, 2.625331, 3.491741], [5.776262, 0.088756, 4.166133], [7.675618, 1.689663, 14.3307], [1.911092, 3.395234, 13.157114], [5.764135, 0.876558, 12.483719], [7.681021, 2.565304, 11.621497], [7.681398, 0.005564, 10.731474], [5.757804, 1.720497, 9.875165], [7.682572, 3.422523, 9.047182], [7.683237, 0.866128, 8.144295], [1.917059, 2.580205, 7.27061], [5.762968, 0.033612, 6.575898], [7.691242, 1.802798, 5.366231], [3.823925, 7.852396, 15.545526], [3.825392, 5.299275, 16.204991], [1.857518, 7.010864, 17.040723], [1.905799, 4.46181, 18.023496], [3.823174, 6.152478, 18.818739], [7.666798, 3.564288, 19.694921], [7.707295, 6.085326, 0.892305], [1.932177, 7.778348, 1.689681], [1.930805, 5.210533, 2.588817], [7.694838, 6.924919, 3.495592], [7.700174, 4.390392, 4.167475], [1.933858, 6.002667, 14.311396], [3.836678, 7.716363, 13.150858], [7.680255, 5.176808, 12.485126], [1.895728, 6.875612, 11.660687], [1.914925, 4.319425, 10.70415], [7.682319, 6.024256, 9.879925], [1.914309, 7.723156, 9.058154], [1.92081, 5.173595, 8.134216], [3.840484, 6.882288, 7.269135], [7.679854, 4.335684, 6.576334], [1.9253, 6.106659, 5.36231]]}}, {"cell": "Σ5(210) tilt boundary with one Si", "site": "interstitial, 7 neighbours at 2.28–2.47 Å and the next at 2.80", "energy_from_the_grain_eV": -0.886, "k_mesh": [4, 4, 2], "energy_eV": -1052113.8009627322, "stress_GPa": [[2.2944, 0.0003, -0.1521], [0.0003, 2.8194, -0.2932], [-0.1521, -0.2932, -4.5192]], "total_site_moment_bohr_magnetons": 0.0, "start_made_by": "relaxation in the learned potential PET-OMat", "start_angstrom": {"symbols": ["Ir", "Ir", "Ir", "Ir", "Ir", "Ir", "Ir", "Ir", "Ir", "Ir", "Ir", "Ir", "Ir", "Ir", "Ir", "Ir", "Ir", "Ir", "Ir", "Ir", "Ir", "Ir", "Ir", "Ir", "Ir", "Ir", "Ir", "Ir", "Ir", "Ir", "Ir", "Ir", "Ir", "Ir", "Ir", "Ir", "Ir", "Ir", "Ir", "Ir", "Ir", "Ir", "Ir", "Ir", "Ir", "Ir", "Ir", "Ir", "Ir", "Ir", "Ir", "Ir", "Ir", "Ir", "Ir", "Ir", "Ir", "Ir", "Ir", "Ir", "Ir", "Ir", "Ir", "Ir", "Ir", "Ir", "Ir", "Ir", "Ir", "Ir", "Ir", "Ir", "Ir", "Ir", "Ir", "Ir", "Ir", "Ir", "Ir", "Ir", "Ir", "Ir", "Ir", "Ir", "Ir", "Ir", "Ir", "Ir", "Si"], "cell": [[7.6886, 0.0, 0.0], [0.0, 8.596116, 0.0], [1.890114, -0.787977, 19.69206]], "positions": [[5.632385, 3.522244, 15.600352], [5.733284, 0.962306, 16.264846], [3.816604, 2.668486, 17.263954], [3.814687, 0.134833, 18.073982], [5.751782, 1.834231, 18.856512], [9.581859, -0.746157, 19.749218], [1.923541, 1.757809, 0.948754], [3.846673, 3.446192, 1.728181], [3.842376, 0.890642, 2.623394], [1.921292, 2.606803, 3.533516], [1.923105, 0.065425, 4.183754], [3.81996, 1.761598, 14.370502], [5.689509, 3.346015, 13.13071], [1.914908, 0.83357, 12.444375], [3.825613, 2.529207, 11.537908], [3.826472, -0.013988, 10.685547], [1.89836, 1.69979, 9.846363], [3.827659, 3.40587, 9.025777], [3.828685, 0.85509, 8.116497], [5.752591, 2.55994, 7.256637], [1.909224, 0.021293, 6.575059], [3.836377, 1.784267, 5.38412], [7.657052, 7.83751, 15.580174], [7.66072, 5.316629, 16.347953], [5.741014, 7.001796, 17.189449], [5.736236, 4.441642, 18.089468], [7.658043, 6.147579, 18.907162], [3.813601, 3.550869, 19.75895], [3.843287, 6.055022, 0.952832], [5.767438, 7.751509, 1.745817], [5.767108, 5.187254, 2.618743], [3.842733, 6.905467, 3.538771], [3.847692, 4.364252, 4.181027], [5.681046, 6.059207, 14.368689], [7.671589, 7.674814, 13.163648], [3.82646, 5.150872, 12.445358], [5.752175, 6.862206, 11.592685], [5.749083, 4.295688, 10.670297], [3.827562, 5.998245, 9.854738], [5.748114, 7.705414, 9.032582], [5.748801, 5.152794, 8.111987], [7.673617, 6.864545, 7.228871], [3.827299, 4.31839, 6.572529], [5.757974, 6.081241, 5.378025], [1.997164, 3.517208, 15.602709], [1.89963, 0.960337, 16.26698], [7.658847, 2.687179, 17.188288], [7.658713, 0.140457, 18.075225], [1.87706, 1.834686, 18.856271], [5.734018, -0.746529, 19.749556], [5.767792, 1.753874, 0.95318], [7.688171, 3.44674, 1.728659], [7.691345, 0.890598, 2.623003], [5.766143, 2.607642, 3.533793], [5.767805, 0.073141, 4.186419], [7.667814, 1.650393, 14.302253], [1.962931, 3.349679, 13.131416], [5.737311, 0.831531, 12.444091], [7.670905, 2.538615, 11.584997], [7.671779, -0.011699, 10.6838], [5.756272, 1.699809, 9.846661], [7.672278, 3.403233, 9.031819], [7.672965, 0.852603, 8.111418], [1.906291, 2.560449, 7.256547], [5.744839, 0.01817, 6.576969], [7.680838, 1.784566, 5.381522], [3.813793, 7.834549, 15.576685], [3.813425, 5.289697, 16.279151], [1.888858, 7.003657, 17.190555], [1.892158, 4.44182, 18.089047], [3.814084, 6.137766, 18.852209], [7.65791, 3.54956, 19.747694], [7.69202, 6.054848, 0.95259], [1.922933, 7.748222, 1.724952], [1.922317, 5.189088, 2.627124], [7.688885, 6.905601, 3.537379], [7.687492, 4.364537, 4.183532], [1.96161, 6.048564, 14.35153], [3.826846, 7.668243, 13.15039], [7.671142, 5.179912, 12.362231], [1.90101, 6.862747, 11.592253], [1.90558, 4.295406, 10.669602], [7.672134, 6.013936, 9.788105], [1.907414, 7.705919, 9.030857], [1.908757, 5.153463, 8.110843], [3.829628, 6.859788, 7.262809], [7.671269, 4.315157, 6.575357], [1.914912, 6.081657, 5.382291], [7.663907, 4.09284, 14.39692]]}, "relaxed_by_dft_angstrom": {"symbols": ["Ir", "Ir", "Ir", "Ir", "Ir", "Ir", "Ir", "Ir", "Ir", "Ir", "Ir", "Ir", "Ir", "Ir", "Ir", "Ir", "Ir", "Ir", "Ir", "Ir", "Ir", "Ir", "Ir", "Ir", "Ir", "Ir", "Ir", "Ir", "Ir", "Ir", "Ir", "Ir", "Ir", "Ir", "Ir", "Ir", "Ir", "Ir", "Ir", "Ir", "Ir", "Ir", "Ir", "Ir", "Ir", "Ir", "Ir", "Ir", "Ir", "Ir", "Ir", "Ir", "Ir", "Ir", "Ir", "Ir", "Ir", "Ir", "Ir", "Ir", "Ir", "Ir", "Ir", "Ir", "Ir", "Ir", "Ir", "Ir", "Ir", "Ir", "Ir", "Ir", "Ir", "Ir", "Ir", "Ir", "Ir", "Ir", "Ir", "Ir", "Ir", "Ir", "Ir", "Ir", "Ir", "Ir", "Ir", "Ir", "Si"], "cell": [[7.6886, 0.0, 0.0], [0.0, 8.596116, 0.0], [1.890114, -0.787977, 19.69206]], "positions": [[5.631606, 3.502002, 15.598699], [5.730279, 0.948726, 16.271548], [3.815945, 2.661553, 17.254231], [3.814656, 0.131107, 18.067447], [5.750545, 1.8317, 18.86265], [9.580045, -0.746585, 19.748276], [1.923411, 1.761923, 0.945244], [3.845519, 3.451437, 1.7307], [3.841739, 0.892373, 2.622545], [1.920788, 2.609613, 3.529556], [1.922585, 0.0742, 4.183807], [3.82107, 1.750195, 14.374211], [5.693738, 3.351601, 13.13404], [1.909492, 0.838156, 12.438773], [3.82487, 2.531755, 11.550465], [3.827045, -0.013377, 10.690742], [1.898253, 1.697896, 9.842923], [3.827984, 3.401963, 9.029893], [3.829282, 0.855302, 8.12181], [5.752961, 2.560018, 7.253048], [1.910092, 0.017594, 6.574984], [3.839862, 1.789481, 5.371295], [7.658623, 7.843118, 15.577628], [7.659959, 5.306154, 16.331646], [5.742703, 6.992595, 17.185507], [5.734765, 4.436358, 18.08635], [7.658426, 6.141778, 18.898267], [3.813505, 3.551082, 19.756171], [3.845168, 6.05933, 0.95226], [5.76734, 7.757431, 1.748056], [5.766712, 5.192112, 2.620306], [3.84015, 6.907544, 3.536111], [3.845558, 4.370966, 4.18181], [5.682258, 6.069624, 14.364887], [7.670751, 7.68605, 13.162801], [3.825593, 5.150583, 12.435531], [5.75177, 6.860383, 11.601848], [5.746267, 4.298012, 10.672579], [3.827215, 6.001993, 9.849124], [5.751568, 7.702773, 9.036449], [5.750118, 5.154626, 8.116902], [7.674205, 6.865335, 7.228579], [3.828371, 4.315559, 6.575929], [5.75803, 6.082358, 5.373518], [1.998254, 3.499583, 15.59912], [1.901532, 0.948661, 16.272879], [7.65874, 2.685966, 17.199474], [7.65865, 0.142693, 18.074055], [1.877958, 1.831857, 18.861653], [5.735772, -0.747327, 19.748291], [5.766916, 1.756777, 0.955443], [7.688732, 3.450953, 1.729463], [7.691012, 0.892691, 2.622765], [5.765172, 2.609835, 3.533296], [5.767631, 0.079757, 4.185917], [7.668192, 1.661366, 14.302854], [1.957356, 3.354127, 13.133677], [5.741797, 0.837733, 12.438501], [7.67063, 2.546837, 11.577176], [7.671619, -0.009792, 10.68512], [5.756388, 1.697856, 9.844266], [7.671915, 3.401035, 9.03021], [7.672689, 0.851311, 8.113712], [1.906784, 2.560191, 7.251458], [5.744955, 0.014839, 6.57582], [7.680734, 1.787042, 5.374074], [3.814541, 7.811454, 15.578467], [3.815496, 5.273261, 16.281251], [1.887309, 6.993215, 17.185832], [1.893735, 4.436624, 18.085916], [3.814261, 6.138338, 18.857715], [7.657954, 3.550696, 19.752726], [7.689422, 6.058847, 0.951772], [1.922475, 7.750782, 1.725147], [1.921608, 5.192474, 2.625015], [7.689877, 6.907825, 3.536996], [7.689069, 4.369997, 4.182583], [1.961515, 6.068123, 14.360072], [3.826407, 7.677258, 13.150887], [7.671366, 5.179527, 12.38258], [1.900354, 6.860671, 11.601863], [1.90803, 4.298154, 10.671438], [7.672573, 6.008578, 9.797181], [1.904143, 7.704074, 9.034191], [1.907886, 5.155172, 8.114111], [3.829962, 6.860572, 7.25804], [7.671117, 4.315283, 6.575054], [1.917799, 6.083071, 5.373764], [7.663435, 4.095683, 14.398427]]}}, {"cell": "clean Σ9(221) tilt boundary", "k_mesh": [4, 4, 2], "energy_eV": -1147066.0286513057, "stress_GPa": [[1.8334, -0.0, -0.0], [-0.0, 0.2645, -0.0], [-0.0, -0.0, -0.5815]], "total_site_moment_bohr_magnetons": 0.0, "start_made_by": "relaxation in the learned potential PET-OMat", "start_angstrom": {"symbols": ["Ir", "Ir", "Ir", "Ir", "Ir", "Ir", "Ir", "Ir", "Ir", "Ir", "Ir", "Ir", "Ir", "Ir", "Ir", "Ir", "Ir", "Ir", "Ir", "Ir", "Ir", "Ir", "Ir", "Ir", "Ir", "Ir", "Ir", "Ir", "Ir", "Ir", "Ir", "Ir", "Ir", "Ir", "Ir", "Ir", "Ir", "Ir", "Ir", "Ir", "Ir", "Ir", "Ir", "Ir", "Ir", "Ir", "Ir", "Ir", "Ir", "Ir", "Ir", "Ir", "Ir", "Ir", "Ir", "Ir", "Ir", "Ir", "Ir", "Ir", "Ir", "Ir", "Ir", "Ir", "Ir", "Ir", "Ir", "Ir", "Ir", "Ir", "Ir", "Ir", "Ir", "Ir", "Ir", "Ir", "Ir", "Ir", "Ir", "Ir", "Ir", "Ir", "Ir", "Ir", "Ir", "Ir", "Ir", "Ir", "Ir", "Ir", "Ir", "Ir", "Ir", "Ir", "Ir", "Ir"], "cell": [[8.154992, 0.0, -0.0], [-0.0, 8.154992, -0.0], [0.0, 0.0, 21.099792]], "positions": [[0.678684, 7.547526, 16.382604], [2.037849, 1.568102, 17.001145], [0.678684, 3.905621, 17.550378], [2.037849, 6.122814, 18.220064], [0.678684, 0.233562, 18.90288], [2.037849, 2.520916, 19.515899], [0.678684, 4.768518, 20.141892], [2.037849, 7.015633, 20.797578], [0.678684, 1.164961, 0.329285], [2.037849, 3.412075, 0.98497], [0.678684, 5.659678, 1.610963], [2.037849, 7.947032, 2.223982], [0.678684, 2.05778, 2.906798], [2.037849, 4.274973, 3.576485], [0.678684, 6.612492, 4.125717], [2.037849, 0.633068, 4.744258], [2.037849, 3.47003, 15.294155], [0.678684, 5.645598, 14.675613], [2.037849, 7.983117, 14.126381], [0.678684, 2.045318, 13.456694], [2.037849, 4.311058, 12.773879], [0.678684, 6.598411, 12.160859], [2.037849, 0.691023, 11.534866], [0.678684, 2.938137, 10.879181], [2.037849, 5.242457, 10.247682], [0.678684, 7.489571, 9.591996], [2.037849, 1.582182, 8.966003], [0.678684, 3.869536, 8.352984], [2.037849, 6.135276, 7.670168], [0.678684, 0.197477, 7.000481], [2.037849, 2.534996, 6.451249], [0.678684, 4.710563, 5.832708], [3.397014, 7.547526, 16.382604], [4.75618, 1.568102, 17.001145], [3.397014, 3.905621, 17.550378], [4.75618, 6.122814, 18.220064], [3.397014, 0.233562, 18.90288], [4.75618, 2.520916, 19.515899], [3.397014, 4.768518, 20.141892], [4.75618, 7.015633, 20.797578], [3.397014, 1.164961, 0.329285], [4.75618, 3.412075, 0.98497], [3.397014, 5.659678, 1.610963], [4.75618, 7.947032, 2.223982], [3.397014, 2.05778, 2.906798], [4.75618, 4.274973, 3.576485], [3.397014, 6.612492, 4.125717], [4.75618, 0.633068, 4.744258], [4.75618, 3.47003, 15.294155], [3.397014, 5.645598, 14.675613], [4.75618, 7.983117, 14.126381], [3.397014, 2.045318, 13.456694], [4.75618, 4.311058, 12.773879], [3.397014, 6.598411, 12.160859], [4.75618, 0.691023, 11.534866], [3.397014, 2.938137, 10.879181], [4.75618, 5.242457, 10.247682], [3.397014, 7.489571, 9.591996], [4.75618, 1.582182, 8.966003], [3.397014, 3.869536, 8.352984], [4.75618, 6.135276, 7.670168], [3.397014, 0.197477, 7.000481], [4.75618, 2.534996, 6.451249], [3.397014, 4.710563, 5.832708], [6.115345, 7.547526, 16.382604], [7.47451, 1.568102, 17.001145], [6.115345, 3.905621, 17.550378], [7.47451, 6.122814, 18.220064], [6.115345, 0.233562, 18.90288], [7.47451, 2.520916, 19.515899], [6.115345, 4.768518, 20.141892], [7.47451, 7.015633, 20.797578], [6.115345, 1.164961, 0.329285], [7.47451, 3.412075, 0.98497], [6.115345, 5.659678, 1.610963], [7.47451, 7.947032, 2.223982], [6.115345, 2.05778, 2.906798], [7.47451, 4.274973, 3.576485], [6.115345, 6.612492, 4.125717], [7.47451, 0.633068, 4.744258], [7.47451, 3.47003, 15.294155], [6.115345, 5.645598, 14.675613], [7.47451, 7.983117, 14.126381], [6.115345, 2.045318, 13.456694], [7.47451, 4.311058, 12.773879], [6.115345, 6.598411, 12.160859], [7.47451, 0.691023, 11.534866], [6.115345, 2.938137, 10.879181], [7.47451, 5.242457, 10.247682], [6.115345, 7.489571, 9.591996], [7.47451, 1.582182, 8.966003], [6.115345, 3.869536, 8.352984], [7.47451, 6.135276, 7.670168], [6.115345, 0.197477, 7.000481], [7.47451, 2.534996, 6.451249], [6.115345, 4.710563, 5.832708]]}, "relaxed_by_dft_angstrom": {"symbols": ["Ir", "Ir", "Ir", "Ir", "Ir", "Ir", "Ir", "Ir", "Ir", "Ir", "Ir", "Ir", "Ir", "Ir", "Ir", "Ir", "Ir", "Ir", "Ir", "Ir", "Ir", "Ir", "Ir", "Ir", "Ir", "Ir", "Ir", "Ir", "Ir", "Ir", "Ir", "Ir", "Ir", "Ir", "Ir", "Ir", "Ir", "Ir", "Ir", "Ir", "Ir", "Ir", "Ir", "Ir", "Ir", "Ir", "Ir", "Ir", "Ir", "Ir", "Ir", "Ir", "Ir", "Ir", "Ir", "Ir", "Ir", "Ir", "Ir", "Ir", "Ir", "Ir", "Ir", "Ir", "Ir", "Ir", "Ir", "Ir", "Ir", "Ir", "Ir", "Ir", "Ir", "Ir", "Ir", "Ir", "Ir", "Ir", "Ir", "Ir", "Ir", "Ir", "Ir", "Ir", "Ir", "Ir", "Ir", "Ir", "Ir", "Ir", "Ir", "Ir", "Ir", "Ir", "Ir", "Ir"], "cell": [[8.154992, 0.0, 0.0], [0.0, 8.154992, 0.0], [0.0, 0.0, 21.099792]], "positions": [[0.678684, 7.545888, 16.38492], [2.037849, 1.570684, 17.001406], [0.678684, 3.912919, 17.555837], [2.037849, 6.133328, 18.237597], [0.678684, 0.245421, 18.905398], [2.037849, 2.519576, 19.513213], [0.678684, 4.77002, 20.144828], [2.037849, 7.016906, 20.796733], [0.678684, 1.163688, 0.330129], [2.037849, 3.410573, 0.982035], [0.678684, 5.661018, 1.613649], [2.037849, 7.935173, 2.221464], [0.678684, 2.047265, 2.889265], [2.037849, 4.267675, 3.571025], [0.678684, 6.609909, 4.125457], [2.037849, 0.634706, 4.741943], [2.037849, 3.468392, 15.291839], [0.678684, 5.64818, 14.675353], [2.037849, 7.990415, 14.120921], [0.678684, 2.055832, 13.439161], [2.037849, 4.322917, 12.77136], [0.678684, 6.597072, 12.163545], [2.037849, 0.692524, 11.531931], [0.678684, 2.93941, 10.880025], [2.037849, 5.241184, 10.246837], [0.678684, 7.488069, 9.594932], [2.037849, 1.583522, 8.963317], [0.678684, 3.857677, 8.355502], [2.037849, 6.124761, 7.687701], [0.678684, 0.190179, 7.005941], [2.037849, 2.532413, 6.45151], [0.678684, 4.712202, 5.835024], [3.397014, 7.545888, 16.38492], [4.75618, 1.570684, 17.001406], [3.397014, 3.912919, 17.555837], [4.75618, 6.133328, 18.237597], [3.397014, 0.245421, 18.905398], [4.75618, 2.519576, 19.513213], [3.397014, 4.77002, 20.144828], [4.75618, 7.016906, 20.796733], [3.397014, 1.163688, 0.330129], [4.75618, 3.410573, 0.982035], [3.397014, 5.661018, 1.613649], [4.75618, 7.935173, 2.221464], [3.397014, 2.047265, 2.889265], [4.75618, 4.267675, 3.571025], [3.397014, 6.609909, 4.125457], [4.75618, 0.634706, 4.741943], [4.75618, 3.468392, 15.291839], [3.397014, 5.64818, 14.675353], [4.75618, 7.990415, 14.120921], [3.397014, 2.055832, 13.439161], [4.75618, 4.322917, 12.77136], [3.397014, 6.597072, 12.163545], [4.75618, 0.692524, 11.531931], [3.397014, 2.93941, 10.880025], [4.75618, 5.241184, 10.246837], [3.397014, 7.488069, 9.594932], [4.75618, 1.583522, 8.963317], [3.397014, 3.857677, 8.355502], [4.75618, 6.124761, 7.687701], [3.397014, 0.190179, 7.005941], [4.75618, 2.532413, 6.45151], [3.397014, 4.712202, 5.835024], [6.115345, 7.545888, 16.38492], [7.47451, 1.570684, 17.001406], [6.115345, 3.912919, 17.555837], [7.47451, 6.133328, 18.237597], [6.115345, 0.245421, 18.905398], [7.47451, 2.519576, 19.513213], [6.115345, 4.77002, 20.144828], [7.47451, 7.016906, 20.796733], [6.115345, 1.163688, 0.330129], [7.47451, 3.410573, 0.982035], [6.115345, 5.661018, 1.613649], [7.47451, 7.935173, 2.221464], [6.115345, 2.047265, 2.889265], [7.47451, 4.267675, 3.571025], [6.115345, 6.609909, 4.125457], [7.47451, 0.634706, 4.741943], [7.47451, 3.468392, 15.291839], [6.115345, 5.64818, 14.675353], [7.47451, 7.990415, 14.120921], [6.115345, 2.055832, 13.439161], [7.47451, 4.322917, 12.77136], [6.115345, 6.597072, 12.163545], [7.47451, 0.692524, 11.531931], [6.115345, 2.93941, 10.880025], [7.47451, 5.241184, 10.246837], [6.115345, 7.488069, 9.594932], [7.47451, 1.583522, 8.963317], [6.115345, 3.857677, 8.355502], [7.47451, 6.124761, 7.687701], [6.115345, 0.190179, 7.005941], [7.47451, 2.532413, 6.45151], [6.115345, 4.712202, 5.835024]]}}, {"cell": "Σ9(221) tilt boundary with one Si", "site": "interstitial, with like sites only 2.72 Å apart, 8 neighbours at 2.23–2.56 Å and the next at 3.37", "energy_from_the_grain_eV": -0.88, "k_mesh": [4, 4, 2], "energy_eV": -1147706.2658662675, "stress_GPa": [[-0.0682, -0.0, -0.0], [-0.0, -2.0148, -0.2172], [-0.0, -0.2172, -4.9695]], "total_site_moment_bohr_magnetons": 0.0, "start_made_by": "relaxation in the learned potential PET-OMat", "start_angstrom": {"symbols": ["Ir", "Ir", "Ir", "Ir", "Ir", "Ir", "Ir", "Ir", "Ir", "Ir", "Ir", "Ir", "Ir", "Ir", "Ir", "Ir", "Ir", "Ir", "Ir", "Ir", "Ir", "Ir", "Ir", "Ir", "Ir", "Ir", "Ir", "Ir", "Ir", "Ir", "Ir", "Ir", "Ir", "Ir", "Ir", "Ir", "Ir", "Ir", "Ir", "Ir", "Ir", "Ir", "Ir", "Ir", "Ir", "Ir", "Ir", "Ir", "Ir", "Ir", "Ir", "Ir", "Ir", "Ir", "Ir", "Ir", "Ir", "Ir", "Ir", "Ir", "Ir", "Ir", "Ir", "Ir", "Ir", "Ir", "Ir", "Ir", "Ir", "Ir", "Ir", "Ir", "Ir", "Ir", "Ir", "Ir", "Ir", "Ir", "Ir", "Ir", "Ir", "Ir", "Ir", "Ir", "Ir", "Ir", "Ir", "Ir", "Ir", "Ir", "Ir", "Ir", "Ir", "Ir", "Ir", "Ir", "Si"], "cell": [[8.154992, 0.0, 0.0], [0.0, 8.154992, 0.0], [0.0, 0.0, 21.099792]], "positions": [[0.664395, 7.570278, 16.351378], [2.052335, 1.536184, 17.035534], [0.670568, 3.847309, 17.600342], [2.052335, 6.192407, 18.404331], [0.681982, 0.252592, 18.933914], [2.052335, 2.515024, 19.533553], [0.685115, 4.774966, 20.175458], [2.052335, 7.044508, 20.886731], [0.690183, 1.162012, 0.348526], [2.052335, 3.412285, 0.987123], [0.688875, 5.661114, 1.63095], [2.052335, 7.944588, 2.255763], [0.691903, 2.051584, 2.889306], [2.052335, 4.268288, 3.561727], [0.691618, 6.609254, 4.145217], [2.052335, 0.637787, 4.729893], [2.052335, 3.296942, 15.235377], [0.597538, 5.67458, 14.508275], [2.052335, 7.966398, 14.061054], [0.678832, 2.036717, 13.383499], [2.052335, 4.291627, 12.689186], [0.698649, 6.586027, 12.065356], [2.052335, 0.669468, 11.478468], [0.689466, 2.911215, 10.831771], [2.052335, 5.217628, 10.19209], [0.691113, 7.469769, 9.53612], [2.052335, 1.558218, 8.919887], [0.692311, 3.832303, 8.319072], [2.052335, 6.099019, 7.65162], [0.692306, 0.158868, 6.961529], [2.052335, 2.516023, 6.428168], [0.693573, 4.684436, 5.813497], [3.440275, 7.570278, 16.351378], [4.780551, 1.589887, 17.031874], [3.434103, 3.847309, 17.600342], [4.791395, 6.142162, 18.245617], [3.422688, 0.252592, 18.933914], [4.784837, 2.513887, 19.552499], [3.419556, 4.774966, 20.175458], [4.773165, 7.016893, 20.812544], [3.414487, 1.162012, 0.348526], [4.77327, 3.414943, 0.991794], [3.415795, 5.661114, 1.63095], [4.772177, 7.928909, 2.229345], [3.412767, 2.051584, 2.889306], [4.771505, 4.262745, 3.566655], [3.413052, 6.609254, 4.145217], [4.771843, 0.634402, 4.722673], [4.78172, 3.440945, 15.257503], [3.507133, 5.67458, 14.508275], [4.770544, 7.976428, 14.067906], [3.425839, 2.036717, 13.383499], [4.778915, 4.280147, 12.698474], [3.406021, 6.586027, 12.065356], [4.776577, 0.668654, 11.476818], [3.415204, 2.911215, 10.831771], [4.775497, 5.216802, 10.196034], [3.413558, 7.469769, 9.53612], [4.768649, 1.553637, 8.911189], [3.412359, 3.832303, 8.319072], [4.771009, 6.100836, 7.650385], [3.412364, 0.158868, 6.961529], [4.770675, 2.514687, 6.420228], [3.411097, 4.684436, 5.813497], [6.129831, 7.547338, 16.36353], [7.479112, 1.589887, 17.031874], [6.129831, 3.918103, 17.54835], [7.468267, 6.142162, 18.245617], [6.129831, 0.245588, 18.91597], [7.474825, 2.513887, 19.552499], [6.129831, 4.77883, 20.15592], [7.486498, 7.016893, 20.812544], [6.129831, 1.15736, 0.353853], [7.486392, 3.414943, 0.991794], [6.129831, 5.661742, 1.627084], [7.487485, 7.928909, 2.229345], [6.129831, 2.046598, 2.894616], [7.488157, 4.262745, 3.566655], [6.129831, 6.60871, 4.137418], [7.487819, 0.634402, 4.722673], [7.477942, 3.440945, 15.257503], [6.129831, 5.619961, 14.637556], [7.489118, 7.976428, 14.067906], [6.129831, 2.032064, 13.391589], [7.480747, 4.280147, 12.698474], [6.129831, 6.578423, 12.114122], [7.483085, 0.668654, 11.476818], [6.129831, 2.900901, 10.810577], [7.484165, 5.216802, 10.196034], [6.129831, 7.460857, 9.545889], [7.491014, 1.553637, 8.911189], [6.129831, 3.832351, 8.315587], [7.488654, 6.100836, 7.650385], [6.129831, 0.15814, 6.964909], [7.488987, 2.514687, 6.420228], [6.129831, 4.687291, 5.812785], [2.052335, 5.426878, 16.281874]]}, "relaxed_by_dft_angstrom": {"symbols": ["Ir", "Ir", "Ir", "Ir", "Ir", "Ir", "Ir", "Ir", "Ir", "Ir", "Ir", "Ir", "Ir", "Ir", "Ir", "Ir", "Ir", "Ir", "Ir", "Ir", "Ir", "Ir", "Ir", "Ir", "Ir", "Ir", "Ir", "Ir", "Ir", "Ir", "Ir", "Ir", "Ir", "Ir", "Ir", "Ir", "Ir", "Ir", "Ir", "Ir", "Ir", "Ir", "Ir", "Ir", "Ir", "Ir", "Ir", "Ir", "Ir", "Ir", "Ir", "Ir", "Ir", "Ir", "Ir", "Ir", "Ir", "Ir", "Ir", "Ir", "Ir", "Ir", "Ir", "Ir", "Ir", "Ir", "Ir", "Ir", "Ir", "Ir", "Ir", "Ir", "Ir", "Ir", "Ir", "Ir", "Ir", "Ir", "Ir", "Ir", "Ir", "Ir", "Ir", "Ir", "Ir", "Ir", "Ir", "Ir", "Ir", "Ir", "Ir", "Ir", "Ir", "Ir", "Ir", "Ir", "Si"], "cell": [[8.154992, 0.0, 0.0], [0.0, 8.154992, 0.0], [0.0, 0.0, 21.099792]], "positions": [[0.662917, 7.575771, 16.35638], [2.052335, 1.544349, 17.036075], [0.666856, 3.852135, 17.597766], [2.052335, 6.185193, 18.376164], [0.684267, 0.250663, 18.932015], [2.052335, 2.517802, 19.542282], [0.686181, 4.775255, 20.176176], [2.052335, 7.041957, 20.883457], [0.691274, 1.161117, 0.34563], [2.052335, 3.409029, 0.992066], [0.68932, 5.658545, 1.628843], [2.052335, 7.946386, 2.259055], [0.691414, 2.052149, 2.893662], [2.052335, 4.271804, 3.562244], [0.69213, 6.607838, 4.141556], [2.052335, 0.632685, 4.733372], [2.052335, 3.303219, 15.240217], [0.602886, 5.67371, 14.515371], [2.052335, 7.955292, 14.051755], [0.678943, 2.035888, 13.389902], [2.052335, 4.283084, 12.688304], [0.699112, 6.584879, 12.063267], [2.052335, 0.668131, 11.47702], [0.687603, 2.909666, 10.830408], [2.052335, 5.219443, 10.190756], [0.691597, 7.472571, 9.533605], [2.052335, 1.559592, 8.92075], [0.691925, 3.834474, 8.319643], [2.052335, 6.103169, 7.646295], [0.690768, 0.162888, 6.961445], [2.052335, 2.519441, 6.424497], [0.692553, 4.687727, 5.815459], [3.441753, 7.575771, 16.35638], [4.778388, 1.591336, 17.035294], [3.437814, 3.852135, 17.597766], [4.797919, 6.14056, 18.246618], [3.420403, 0.250663, 18.932015], [4.784828, 2.515033, 19.553729], [3.41849, 4.775255, 20.176176], [4.769654, 7.016888, 20.812724], [3.413396, 1.161117, 0.34563], [4.772645, 3.412419, 0.992254], [3.41535, 5.658545, 1.628843], [4.771428, 7.933089, 2.229844], [3.413256, 2.052149, 2.893662], [4.772041, 4.262199, 3.566921], [3.41254, 6.607838, 4.141556], [4.774849, 0.628185, 4.72541], [4.782072, 3.434481, 15.251862], [3.501784, 5.67371, 14.515371], [4.764517, 7.969827, 14.065599], [3.425727, 2.035888, 13.389902], [4.774678, 4.282064, 12.700683], [3.405559, 6.584879, 12.063267], [4.775707, 0.67039, 11.482343], [3.417068, 2.909666, 10.830408], [4.774861, 5.218166, 10.193447], [3.413073, 7.472571, 9.533605], [4.768668, 1.55541, 8.912583], [3.412745, 3.834474, 8.319643], [4.771756, 6.10322, 7.650141], [3.413902, 0.162888, 6.961445], [4.770388, 2.515891, 6.417289], [3.412117, 4.687727, 5.815459], [6.129831, 7.550509, 16.362366], [7.481274, 1.591336, 17.035294], [6.129831, 3.921963, 17.544846], [7.461743, 6.14056, 18.246618], [6.129831, 0.247166, 18.920013], [7.474834, 2.515033, 19.553729], [6.129831, 4.777147, 20.155798], [7.490008, 7.016888, 20.812724], [6.129831, 1.152746, 0.358438], [7.487017, 3.412419, 0.992254], [6.129831, 5.661187, 1.625194], [7.488234, 7.933089, 2.229844], [6.129831, 2.046123, 2.898355], [7.487621, 4.262199, 3.566921], [6.129831, 6.603751, 4.129309], [7.484814, 0.628185, 4.72541], [7.47759, 3.434481, 15.251862], [6.129831, 5.614316, 14.639588], [7.495146, 7.969827, 14.065599], [6.129831, 2.029279, 13.392939], [7.484985, 4.282064, 12.700683], [6.129831, 6.572899, 12.110548], [7.483955, 0.67039, 11.482343], [6.129831, 2.902922, 10.81175], [7.484801, 5.218166, 10.193447], [6.129831, 7.464214, 9.548503], [7.490994, 1.55541, 8.912583], [6.129831, 3.83454, 8.314623], [7.487906, 6.10322, 7.650141], [6.129831, 0.16088, 6.968843], [7.489274, 2.515891, 6.417289], [6.129831, 4.689315, 5.812966], [2.052335, 5.427107, 16.279506]]}}, {"cell": "Σ9(221) tilt boundary with one Si", "site": "in place of one Ir, 0.1 Å from site 2, with like sites only 2.72 Å apart, 10 neighbours at 2.45–2.89 Å and the next at 3.40", "energy_from_the_grain_eV": -0.572, "k_mesh": [4, 4, 2], "energy_eV": -1135757.3957119882, "stress_GPa": [[2.0539, -0.0, -0.0], [-0.0, 0.838, 0.9394], [-0.0, 0.9394, 0.2208]], "total_site_moment_bohr_magnetons": 0.0, "start_made_by": "relaxation in the learned potential PET-OMat", "start_angstrom": {"symbols": ["Ir", "Ir", "Ir", "Ir", "Ir", "Ir", "Ir", "Ir", "Ir", "Ir", "Ir", "Ir", "Ir", "Ir", "Ir", "Ir", "Ir", "Ir", "Ir", "Ir", "Ir", "Ir", "Ir", "Ir", "Ir", "Ir", "Ir", "Ir", "Ir", "Ir", "Ir", "Ir", "Ir", "Ir", "Ir", "Ir", "Ir", "Ir", "Ir", "Ir", "Ir", "Ir", "Ir", "Ir", "Ir", "Ir", "Ir", "Ir", "Ir", "Ir", "Ir", "Ir", "Ir", "Ir", "Ir", "Ir", "Ir", "Ir", "Ir", "Ir", "Ir", "Ir", "Ir", "Ir", "Ir", "Ir", "Ir", "Ir", "Ir", "Ir", "Ir", "Ir", "Ir", "Ir", "Ir", "Ir", "Ir", "Ir", "Ir", "Ir", "Ir", "Si", "Ir", "Ir", "Ir", "Ir", "Ir", "Ir", "Ir", "Ir", "Ir", "Ir", "Ir", "Ir", "Ir", "Ir"], "cell": [[8.154992, 0.0, 0.0], [0.0, 8.154992, 0.0], [0.0, 0.0, 21.099792]], "positions": [[0.678122, 7.50157, 16.40665], [2.038793, 1.536666, 16.963142], [0.673362, 3.856216, 17.567048], [2.038793, 6.083196, 18.240511], [0.677736, 0.217081, 18.900894], [2.038793, 2.476606, 19.509486], [0.679646, 4.729993, 20.148476], [2.038793, 6.985903, 20.79207], [0.679677, 1.131622, 0.332739], [2.038793, 3.3794, 0.985377], [0.679173, 5.632772, 1.612358], [2.038793, 7.910968, 2.222255], [0.680149, 2.025006, 2.89356], [2.038793, 4.244512, 3.581444], [0.678891, 6.598121, 4.115998], [2.038793, 0.620277, 4.753709], [2.038793, 3.518442, 15.302087], [0.684146, 5.691023, 14.644349], [2.038793, 8.050812, 14.165414], [0.677603, 2.112696, 13.447879], [2.038793, 4.33775, 12.777618], [0.678701, 6.649844, 12.178216], [2.038793, 0.732805, 11.547701], [0.679168, 2.978673, 10.879446], [2.038793, 5.282942, 10.263479], [0.677249, 7.528301, 9.605793], [2.038793, 1.633536, 8.989194], [0.677501, 3.898008, 8.361902], [2.038793, 6.159002, 7.69676], [0.682849, 0.227529, 7.024631], [2.038793, 2.553536, 6.457618], [0.680726, 4.73671, 5.844284], [3.399465, 7.50157, 16.40665], [4.763653, 1.527361, 16.960339], [3.404225, 3.856216, 17.567048], [4.756898, 6.086942, 18.237561], [3.39985, 0.217081, 18.900894], [4.75602, 2.473658, 19.509472], [3.39794, 4.729993, 20.148476], [4.75859, 6.985772, 20.788977], [3.397909, 1.131622, 0.332739], [4.757358, 3.379517, 0.986008], [3.398413, 5.632772, 1.612358], [4.757409, 7.911763, 2.220761], [3.397438, 2.025006, 2.89356], [4.757377, 4.24098, 3.584737], [3.398695, 6.598121, 4.115998], [4.759283, 0.618859, 4.754856], [4.784646, 3.544236, 15.305403], [3.39344, 5.691023, 14.644349], [4.729818, 8.073625, 14.162794], [3.399983, 2.112696, 13.447879], [4.763231, 4.373387, 12.769251], [3.398885, 6.649844, 12.178216], [4.762706, 0.73413, 11.546606], [3.398419, 2.978673, 10.879446], [4.764326, 5.294541, 10.264044], [3.400337, 7.528301, 9.605793], [4.757386, 1.625718, 8.969233], [3.400085, 3.898008, 8.361902], [4.75583, 6.156628, 7.694615], [3.394737, 0.227529, 7.024631], [4.757901, 2.556782, 6.445909], [3.39686, 4.73671, 5.844284], [6.116289, 7.415106, 16.324383], [7.468925, 1.527361, 16.960339], [6.116289, 3.847664, 17.590554], [7.47568, 6.086942, 18.237561], [6.116289, 0.20812, 18.876136], [7.476559, 2.473658, 19.509472], [6.116289, 4.730653, 20.150056], [7.473988, 6.985772, 20.788977], [6.116289, 1.127395, 0.319872], [7.475221, 3.379517, 0.986008], [6.116289, 5.633372, 1.613398], [7.475169, 7.911763, 2.220761], [6.116289, 2.021315, 2.886464], [7.475202, 4.24098, 3.584737], [6.116289, 6.597009, 4.116306], [7.473295, 0.618859, 4.754856], [7.447932, 3.544236, 15.305403], [6.116289, 5.624326, 14.653841], [7.50276, 8.073625, 14.162794], [6.116289, 2.118146, 13.448144], [7.469347, 4.373387, 12.769251], [6.116289, 6.641396, 12.269685], [7.469873, 0.73413, 11.546606], [6.116289, 2.978844, 10.890176], [7.468252, 5.294541, 10.264044], [6.116289, 7.536532, 9.592734], [7.475193, 1.625718, 8.969233], [6.116289, 3.895711, 8.367849], [7.476748, 6.156628, 7.694615], [6.116289, 0.224939, 7.034958], [7.474677, 2.556782, 6.445909], [6.116289, 4.737534, 5.846162]]}, "relaxed_by_dft_angstrom": {"symbols": ["Ir", "Ir", "Ir", "Ir", "Ir", "Ir", "Ir", "Ir", "Ir", "Ir", "Ir", "Ir", "Ir", "Ir", "Ir", "Ir", "Ir", "Ir", "Ir", "Ir", "Ir", "Ir", "Ir", "Ir", "Ir", "Ir", "Ir", "Ir", "Ir", "Ir", "Ir", "Ir", "Ir", "Ir", "Ir", "Ir", "Ir", "Ir", "Ir", "Ir", "Ir", "Ir", "Ir", "Ir", "Ir", "Ir", "Ir", "Ir", "Ir", "Ir", "Ir", "Ir", "Ir", "Ir", "Ir", "Ir", "Ir", "Ir", "Ir", "Ir", "Ir", "Ir", "Ir", "Ir", "Ir", "Ir", "Ir", "Ir", "Ir", "Ir", "Ir", "Ir", "Ir", "Ir", "Ir", "Ir", "Ir", "Ir", "Ir", "Ir", "Ir", "Si", "Ir", "Ir", "Ir", "Ir", "Ir", "Ir", "Ir", "Ir", "Ir", "Ir", "Ir", "Ir", "Ir", "Ir"], "cell": [[8.154992, 0.0, 0.0], [0.0, 8.154992, 0.0], [0.0, 0.0, 21.099792]], "positions": [[0.679774, 7.501696, 16.410032], [2.038793, 1.533979, 16.964372], [0.679249, 3.854154, 17.570096], [2.038793, 6.079549, 18.237905], [0.676426, 0.207386, 18.902327], [2.038793, 2.473052, 19.506112], [0.680851, 4.728587, 20.14906], [2.038793, 6.982442, 20.79358], [0.679541, 1.130885, 0.331034], [2.038793, 3.374792, 0.985113], [0.680194, 5.628275, 1.613984], [2.038793, 7.90803, 2.220236], [0.679314, 2.021594, 2.894741], [2.038793, 4.240135, 3.583886], [0.678857, 6.596079, 4.113439], [2.038793, 0.616362, 4.75218], [2.038793, 3.521174, 15.297966], [0.700908, 5.699524, 14.643594], [2.038793, 8.058639, 14.166744], [0.674354, 2.111193, 13.443126], [2.038793, 4.342019, 12.772644], [0.677273, 6.6521, 12.16987], [2.038793, 0.73432, 11.54762], [0.680075, 2.982953, 10.882757], [2.038793, 5.28546, 10.260238], [0.676702, 7.530846, 9.604282], [2.038793, 1.632863, 8.985498], [0.677571, 3.904022, 8.362605], [2.038793, 6.1648, 7.696302], [0.685477, 0.236792, 7.023379], [2.038793, 2.558663, 6.453737], [0.679663, 4.743233, 5.844949], [3.397812, 7.501696, 16.410032], [4.760262, 1.529914, 16.955674], [3.398338, 3.854154, 17.570096], [4.760062, 6.081756, 18.232953], [3.40116, 0.207386, 18.902327], [4.755956, 2.47355, 19.508103], [3.396735, 4.728587, 20.14906], [4.760032, 6.982664, 20.79244], [3.398045, 1.130885, 0.331034], [4.758122, 3.377456, 0.983834], [3.397392, 5.628275, 1.613984], [4.7572, 7.910355, 2.220016], [3.398273, 2.021594, 2.894741], [4.758464, 4.2372, 3.58417], [3.398729, 6.596079, 4.113439], [4.75805, 0.61465, 4.757505], [4.779111, 3.541926, 15.305645], [3.376679, 5.699524, 14.643594], [4.731237, 8.075442, 14.172298], [3.403232, 2.111193, 13.443126], [4.768583, 4.382457, 12.779117], [3.400313, 6.6521, 12.16987], [4.76141, 0.7394, 11.545648], [3.397512, 2.982953, 10.882757], [4.767014, 5.293914, 10.264928], [3.400885, 7.530846, 9.604282], [4.758571, 1.629432, 8.969214], [3.400016, 3.904022, 8.362605], [4.755493, 6.164376, 7.688221], [3.392109, 0.236792, 7.023379], [4.758817, 2.561244, 6.447701], [3.397923, 4.743233, 5.844949], [6.116289, 7.400005, 16.317812], [7.472316, 1.529914, 16.955674], [6.116289, 3.840234, 17.593522], [7.472516, 6.081756, 18.232953], [6.116289, 0.197048, 18.865915], [7.476623, 2.47355, 19.508103], [6.116289, 4.728673, 20.146515], [7.472546, 6.982664, 20.79244], [6.116289, 1.124017, 0.315494], [7.474456, 3.377456, 0.983834], [6.116289, 5.628705, 1.612663], [7.475378, 7.910355, 2.220016], [6.116289, 2.016315, 2.886744], [7.474114, 4.2372, 3.58417], [6.116289, 6.594434, 4.113708], [7.474528, 0.61465, 4.757505], [7.453467, 3.541926, 15.305645], [6.116289, 5.58453, 14.678576], [7.501341, 8.075442, 14.172298], [6.116289, 2.112945, 13.45829], [7.463995, 4.382457, 12.779117], [6.116289, 6.659436, 12.266998], [7.471168, 0.7394, 11.545648], [6.116289, 2.982774, 10.893841], [7.465565, 5.293914, 10.264928], [6.116289, 7.543414, 9.594196], [7.474007, 1.629432, 8.969214], [6.116289, 3.903, 8.370517], [7.477085, 6.164376, 7.688221], [6.116289, 0.230007, 7.038328], [7.473761, 2.561244, 6.447701], [6.116289, 4.740622, 5.847424]]}}, {"cell": "Σ9(221) tilt boundary with one Si", "site": "in place of one Ir, 0.0 Å from site 1, with like sites only 2.72 Å apart, 10 neighbours at 2.42–2.77 Å and the next at 3.73", "energy_from_the_grain_eV": -0.434, "k_mesh": [4, 4, 2], "energy_eV": -1135757.2356057002, "stress_GPa": [[1.7761, -0.0, -0.0], [-0.0, 0.9362, 0.6246], [-0.0, 0.6246, 1.2015]], "total_site_moment_bohr_magnetons": 0.0, "start_made_by": "relaxation in the learned potential PET-OMat", "start_angstrom": {"symbols": ["Ir", "Ir", "Ir", "Ir", "Ir", "Ir", "Ir", "Ir", "Ir", "Ir", "Ir", "Ir", "Ir", "Ir", "Ir", "Ir", "Ir", "Ir", "Ir", "Ir", "Ir", "Ir", "Ir", "Ir", "Ir", "Ir", "Ir", "Ir", "Ir", "Ir", "Ir", "Ir", "Ir", "Ir", "Ir", "Ir", "Ir", "Ir", "Ir", "Ir", "Ir", "Ir", "Ir", "Ir", "Ir", "Ir", "Ir", "Ir", "Ir", "Ir", "Ir", "Ir", "Ir", "Ir", "Ir", "Ir", "Ir", "Ir", "Ir", "Ir", "Ir", "Ir", "Ir", "Ir", "Si", "Ir", "Ir", "Ir", "Ir", "Ir", "Ir", "Ir", "Ir", "Ir", "Ir", "Ir", "Ir", "Ir", "Ir", "Ir", "Ir", "Ir", "Ir", "Ir", "Ir", "Ir", "Ir", "Ir", "Ir", "Ir", "Ir", "Ir", "Ir", "Ir", "Ir", "Ir"], "cell": [[8.154992, 0.0, 0.0], [0.0, 8.154992, 0.0], [0.0, 0.0, 21.099792]], "positions": [[0.727465, 7.485202, 16.416623], [2.038793, 1.550209, 16.964241], [0.681094, 3.871242, 17.562959], [2.038793, 6.065944, 18.234485], [0.678034, 0.219457, 18.889955], [2.038793, 2.486782, 19.497676], [0.672669, 4.738696, 20.14717], [2.038793, 6.994184, 20.787007], [0.678805, 1.141253, 0.321661], [2.038793, 3.398414, 0.959108], [0.677494, 5.643729, 1.608529], [2.038793, 7.919563, 2.217565], [0.683776, 2.034417, 2.884631], [2.038793, 4.251864, 3.57528], [0.67876, 6.602297, 4.115666], [2.038793, 0.628848, 4.74746], [2.038793, 3.510344, 15.300915], [0.675214, 5.674161, 14.65962], [2.038793, 8.040681, 14.145365], [0.683994, 2.091486, 13.449178], [2.038793, 4.36219, 12.780042], [0.677703, 6.643219, 12.18405], [2.038793, 0.72421, 11.540861], [0.675395, 2.977683, 10.900889], [2.038793, 5.278896, 10.262708], [0.678229, 7.518093, 9.604888], [2.038793, 1.620114, 8.983676], [0.679881, 3.889482, 8.370284], [2.038793, 6.149281, 7.694993], [0.679957, 0.217681, 7.019598], [2.038793, 2.549028, 6.46207], [0.678639, 4.728475, 5.841978], [3.350121, 7.485202, 16.416623], [4.766409, 1.471798, 16.905747], [3.396492, 3.871242, 17.562959], [4.77379, 6.117215, 18.208187], [3.399552, 0.219457, 18.889955], [4.758248, 2.482422, 19.48245], [3.404917, 4.738696, 20.14717], [4.757853, 6.99163, 20.782066], [3.398781, 1.141253, 0.321661], [4.758254, 3.389824, 0.983008], [3.400092, 5.643729, 1.608529], [4.756004, 7.918512, 2.215288], [3.39381, 2.034417, 2.884631], [4.757289, 4.250783, 3.572399], [3.398826, 6.602297, 4.115666], [4.758774, 0.62718, 4.748894], [4.75895, 3.500865, 15.300588], [3.402372, 5.674161, 14.65962], [4.769685, 8.081542, 14.25931], [3.393592, 2.091486, 13.449178], [4.762558, 4.36072, 12.777478], [3.399883, 6.643219, 12.18405], [4.759709, 0.724975, 11.547148], [3.402191, 2.977683, 10.900889], [4.762701, 5.282031, 10.265326], [3.399357, 7.518093, 9.604888], [4.756859, 1.612914, 8.98262], [3.397705, 3.889482, 8.370284], [4.758598, 6.149266, 7.696065], [3.397629, 0.217681, 7.019598], [4.756736, 2.545595, 6.46257], [3.398946, 4.728475, 5.841978], [6.116289, 7.512333, 16.419938], [7.466169, 1.471798, 16.905747], [6.116289, 3.853483, 17.555784], [7.458788, 6.117215, 18.208187], [6.116289, 0.232956, 18.894933], [7.47433, 2.482422, 19.48245], [6.116289, 4.736026, 20.124816], [7.474725, 6.99163, 20.782066], [6.116289, 1.14337, 0.320265], [7.474324, 3.389824, 0.983008], [6.116289, 5.643302, 1.601093], [7.476574, 7.918512, 2.215288], [6.116289, 2.024008, 2.86886], [7.475289, 4.250783, 3.572399], [6.116289, 6.601454, 4.11438], [7.473804, 0.62718, 4.748894], [7.473628, 3.500865, 15.300588], [6.116289, 5.723827, 14.758176], [7.462893, 8.081542, 14.25931], [6.116289, 2.098184, 13.440625], [7.47002, 4.36072, 12.777478], [6.116289, 6.653677, 12.238227], [7.472869, 0.724975, 11.547148], [6.116289, 2.976621, 10.891731], [7.469877, 5.282031, 10.265326], [6.116289, 7.515993, 9.616761], [7.475719, 1.612914, 8.98262], [6.116289, 3.886279, 8.36316], [7.47398, 6.149266, 7.696065], [6.116289, 0.217145, 7.024016], [7.475842, 2.545595, 6.46257], [6.116289, 4.725649, 5.838303]]}, "relaxed_by_dft_angstrom": {"symbols": ["Ir", "Ir", "Ir", "Ir", "Ir", "Ir", "Ir", "Ir", "Ir", "Ir", "Ir", "Ir", "Ir", "Ir", "Ir", "Ir", "Ir", "Ir", "Ir", "Ir", "Ir", "Ir", "Ir", "Ir", "Ir", "Ir", "Ir", "Ir", "Ir", "Ir", "Ir", "Ir", "Ir", "Ir", "Ir", "Ir", "Ir", "Ir", "Ir", "Ir", "Ir", "Ir", "Ir", "Ir", "Ir", "Ir", "Ir", "Ir", "Ir", "Ir", "Ir", "Ir", "Ir", "Ir", "Ir", "Ir", "Ir", "Ir", "Ir", "Ir", "Ir", "Ir", "Ir", "Ir", "Si", "Ir", "Ir", "Ir", "Ir", "Ir", "Ir", "Ir", "Ir", "Ir", "Ir", "Ir", "Ir", "Ir", "Ir", "Ir", "Ir", "Ir", "Ir", "Ir", "Ir", "Ir", "Ir", "Ir", "Ir", "Ir", "Ir", "Ir", "Ir", "Ir", "Ir", "Ir"], "cell": [[8.154992, 0.0, 0.0], [0.0, 8.154992, 0.0], [0.0, 0.0, 21.099792]], "positions": [[0.729593, 7.49704, 16.410419], [2.038793, 1.563747, 16.978407], [0.691582, 3.873055, 17.561801], [2.038793, 6.078703, 18.240956], [0.678952, 0.208046, 18.889144], [2.038793, 2.484712, 19.499877], [0.674679, 4.739478, 20.144754], [2.038793, 6.995657, 20.790134], [0.676909, 1.142093, 0.32225], [2.038793, 3.395219, 0.957323], [0.677916, 5.641408, 1.60929], [2.038793, 7.918085, 2.216758], [0.683803, 2.032473, 2.883536], [2.038793, 4.247732, 3.582435], [0.678052, 6.601293, 4.113288], [2.038793, 0.626844, 4.746606], [2.038793, 3.510902, 15.301585], [0.674735, 5.672755, 14.66102], [2.038793, 8.038977, 14.150352], [0.681983, 2.092694, 13.453729], [2.038793, 4.359785, 12.784566], [0.676447, 6.635037, 12.179031], [2.038793, 0.722218, 11.549021], [0.675464, 2.972856, 10.900436], [2.038793, 5.273693, 10.263801], [0.678438, 7.517665, 9.609825], [2.038793, 1.619593, 8.985438], [0.68157, 3.89243, 8.370791], [2.038793, 6.154627, 7.695396], [0.680139, 0.22111, 7.021108], [2.038793, 2.550661, 6.461145], [0.678369, 4.73297, 5.844144], [3.347993, 7.49704, 16.410419], [4.760176, 1.472213, 16.911209], [3.386004, 3.873055, 17.561801], [4.778057, 6.1158, 18.182713], [3.398634, 0.208046, 18.889144], [4.758525, 2.491528, 19.483551], [3.402907, 4.739478, 20.144754], [4.760777, 6.988554, 20.776612], [3.400677, 1.142093, 0.32225], [4.75952, 3.390932, 0.980362], [3.39967, 5.641408, 1.60929], [4.75639, 7.917276, 2.211065], [3.393783, 2.032473, 2.883536], [4.757729, 4.247149, 3.574112], [3.399534, 6.601293, 4.113288], [4.76016, 0.62271, 4.74883], [4.759461, 3.504592, 15.301803], [3.402851, 5.672755, 14.66102], [4.768887, 8.074819, 14.247425], [3.395603, 2.092694, 13.453729], [4.763569, 4.356114, 12.776799], [3.401139, 6.635037, 12.179031], [4.759438, 0.720862, 11.555475], [3.402122, 2.972856, 10.900436], [4.763491, 5.279753, 10.26786], [3.399148, 7.517665, 9.609825], [4.758457, 1.610639, 8.980773], [3.396016, 3.89243, 8.370791], [4.758413, 6.15291, 7.695243], [3.397447, 0.22111, 7.021108], [4.756729, 2.54731, 6.461405], [3.399217, 4.73297, 5.844144], [6.116289, 7.54532, 16.399932], [7.472402, 1.472213, 16.911209], [6.116289, 3.850697, 17.557392], [7.454521, 6.1158, 18.182713], [6.116289, 0.232777, 18.882082], [7.474053, 2.491528, 19.483551], [6.116289, 4.741297, 20.120547], [7.471801, 6.988554, 20.776612], [6.116289, 1.14406, 0.3163], [7.473058, 3.390932, 0.980362], [6.116289, 5.641214, 1.597353], [7.476188, 7.917276, 2.211065], [6.116289, 2.023413, 2.874392], [7.474849, 4.247149, 3.574112], [6.116289, 6.597367, 4.107516], [7.472418, 0.62271, 4.74883], [7.473117, 3.504592, 15.301803], [6.116289, 5.730265, 14.802673], [7.463691, 8.074819, 14.247425], [6.116289, 2.094454, 13.449409], [7.469009, 4.356114, 12.776799], [6.116289, 6.642855, 12.238396], [7.47314, 0.720862, 11.555475], [6.116289, 2.972429, 10.893162], [7.469087, 5.279753, 10.26786], [6.116289, 7.516774, 9.62077], [7.474121, 1.610639, 8.980773], [6.116289, 3.885685, 8.365774], [7.474165, 6.15291, 7.695243], [6.116289, 0.220563, 7.026647], [7.475849, 2.54731, 6.461405], [6.116289, 4.731095, 5.842416]]}}, {"cell": "clean Σ5(100) twist boundary", "k_mesh": [4, 4, 2], "energy_eV": -1194859.4701847893, "stress_GPa": [[1.1588, 0.0, -0.0], [0.0, 1.1588, -0.0], [-0.0, -0.0, -0.0754]], "total_site_moment_bohr_magnetons": 0.0, "start_made_by": "relaxation in the learned potential PET-OMat", "start_angstrom": {"symbols": ["Ir", "Ir", "Ir", "Ir", "Ir", "Ir", "Ir", "Ir", "Ir", "Ir", "Ir", "Ir", "Ir", "Ir", "Ir", "Ir", "Ir", "Ir", "Ir", "Ir", "Ir", "Ir", "Ir", "Ir", "Ir", "Ir", "Ir", "Ir", "Ir", "Ir", "Ir", "Ir", "Ir", "Ir", "Ir", "Ir", "Ir", "Ir", "Ir", "Ir", "Ir", "Ir", "Ir", "Ir", "Ir", "Ir", "Ir", "Ir", "Ir", "Ir", "Ir", "Ir", "Ir", "Ir", "Ir", "Ir", "Ir", "Ir", "Ir", "Ir", "Ir", "Ir", "Ir", "Ir", "Ir", "Ir", "Ir", "Ir", "Ir", "Ir", "Ir", "Ir", "Ir", "Ir", "Ir", "Ir", "Ir", "Ir", "Ir", "Ir", "Ir", "Ir", "Ir", "Ir", "Ir", "Ir", "Ir", "Ir", "Ir", "Ir", "Ir", "Ir", "Ir", "Ir", "Ir", "Ir", "Ir", "Ir", "Ir", "Ir"], "cell": [[8.154992, -2.718331, 0.0], [2.718331, 8.154992, 0.0], [0.0, 0.0, 19.742347]], "positions": [[7.869283, 2.595822, 15.988412], [2.447901, 2.577723, 15.988412], [2.449311, 5.312743, 15.67118], [10.605713, 5.329432, 15.988412], [7.902661, -0.125328, 15.988412], [9.24627, 3.935602, 17.812352], [3.807344, 3.971553, 17.812352], [6.508831, 1.234114, 17.812352], [1.090146, 1.235247, 17.849702], [9.263113, 1.236379, 17.812352], [10.581943, 5.308382, 0.010557], [7.881611, -0.101558, 0.010557], [7.890333, 2.572052, 0.010557], [2.471671, 2.598773, 0.010557], [2.449311, 5.312743, 0.010557], [1.090146, 1.235247, 1.913758], [9.263113, 1.236379, 1.951109], [9.24627, 3.935602, 1.951109], [3.807344, 3.971553, 1.951109], [6.508831, 1.234114, 1.951109], [2.447901, 2.577723, 3.775049], [2.449311, 5.312743, 4.09228], [5.169051, 2.611102, 3.775049], [7.902661, -0.125328, 3.775049], [7.869283, 2.595822, 3.775049], [8.715669, 2.313693, 13.646222], [2.73003, 3.424109, 13.646222], [10.323584, 4.483046, 13.646222], [7.056275, 0.1568, 13.646222], [1.090146, 1.235247, 13.963454], [2.449311, 5.312743, 11.784931], [4.635667, 3.695446, 11.822282], [6.784939, 2.062438, 11.822282], [8.987006, 0.408056, 11.822282], [8.417947, 4.211709, 11.822282], [7.087378, 0.163186, 9.88173], [1.090146, 1.235247, 9.88173], [8.684567, 2.307308, 9.88173], [2.736415, 3.393007, 9.88173], [10.317198, 4.514148, 9.88173], [8.987006, 0.408056, 7.941179], [2.981285, 1.493379, 7.941179], [2.449311, 5.312743, 7.978529], [4.635667, 3.695446, 7.941179], [6.784939, 2.062438, 7.941179], [2.73003, 3.424109, 6.117239], [10.323584, 4.483046, 6.117239], [7.056275, 0.1568, 6.117239], [1.090146, 1.235247, 5.800007], [8.715669, 2.313693, 6.117239], [2.432621, -0.122508, 15.988412], [7.884562, 5.296053, 15.988412], [5.167641, -0.123918, 15.67118], [5.169051, 2.611102, 15.988412], [5.184331, 5.311333, 15.988412], [3.809609, 1.217271, 17.812352], [6.525674, -1.465108, 17.812352], [3.7905, 6.670776, 17.812352], [6.526807, 3.953578, 17.849702], [6.544783, 6.673041, 17.812352], [5.145281, 2.590051, 0.010557], [5.163281, 5.335103, 0.010557], [2.453672, -0.146278, 0.010557], [7.908332, 5.317104, 0.010557], [5.167641, -0.123918, 0.010557], [6.526807, 3.953578, 1.913758], [6.544783, 6.673041, 1.951109], [3.809609, 1.217271, 1.951109], [6.525674, -1.465108, 1.951109], [3.7905, 6.670776, 1.951109], [7.884562, 5.296053, 3.775049], [5.167641, -0.123918, 4.09228], [10.605713, 5.329432, 3.775049], [5.184331, 5.311333, 3.775049], [2.432621, -0.122508, 3.775049], [3.279008, -0.404637, 13.646222], [8.166691, 6.14244, 13.646222], [4.886923, 1.764716, 13.646222], [4.337945, 5.593462, 13.646222], [6.526807, 3.953578, 13.963454], [5.167641, -0.123918, 11.784931], [7.353997, -1.741215, 11.822282], [4.066608, 7.499099, 11.822282], [6.268675, 5.844717, 11.822282], [2.981285, 1.493379, 11.822282], [4.369047, 5.599847, 9.88173], [6.526807, 3.953578, 9.88173], [3.247905, -0.411023, 9.88173], [8.173077, 6.111337, 9.88173], [4.880537, 1.795818, 9.88173], [6.268675, 5.844717, 7.941179], [8.417947, 4.211709, 7.941179], [5.167641, -0.123918, 7.978529], [7.353997, -1.741215, 7.941179], [4.066608, 7.499099, 7.941179], [8.166691, 6.14244, 6.117239], [4.886923, 1.764716, 6.117239], [4.337945, 5.593462, 6.117239], [6.526807, 3.953578, 5.800007], [3.279008, -0.404637, 6.117239]]}, "relaxed_by_dft_angstrom": {"symbols": ["Ir", "Ir", "Ir", "Ir", "Ir", "Ir", "Ir", "Ir", "Ir", "Ir", "Ir", "Ir", "Ir", "Ir", "Ir", "Ir", "Ir", "Ir", "Ir", "Ir", "Ir", "Ir", "Ir", "Ir", "Ir", "Ir", "Ir", "Ir", "Ir", "Ir", "Ir", "Ir", "Ir", "Ir", "Ir", "Ir", "Ir", "Ir", "Ir", "Ir", "Ir", "Ir", "Ir", "Ir", "Ir", "Ir", "Ir", "Ir", "Ir", "Ir", "Ir", "Ir", "Ir", "Ir", "Ir", "Ir", "Ir", "Ir", "Ir", "Ir", "Ir", "Ir", "Ir", "Ir", "Ir", "Ir", "Ir", "Ir", "Ir", "Ir", "Ir", "Ir", "Ir", "Ir", "Ir", "Ir", "Ir", "Ir", "Ir", "Ir", "Ir", "Ir", "Ir", "Ir", "Ir", "Ir", "Ir", "Ir", "Ir", "Ir", "Ir", "Ir", "Ir", "Ir", "Ir", "Ir", "Ir", "Ir", "Ir", "Ir"], "cell": [[8.154992, -2.718331, 0.0], [2.718331, 8.154992, 0.0], [0.0, 0.0, 19.742347]], "positions": [[7.865153, 2.603709, 15.983726], [2.440014, 2.573593, 15.983726], [2.449311, 5.312743, 15.682297], [10.6136, 5.333562, 15.983726], [7.906791, -0.133215, 15.983726], [9.245065, 3.939714, 17.816156], [3.808549, 3.967441, 17.816156], [6.512943, 1.235319, 17.816156], [1.090145, 1.235247, 17.852716], [9.259001, 1.235174, 17.816156], [10.582597, 5.306765, 0.010557], [7.879994, -0.102212, 0.010557], [7.89195, 2.572706, 0.010557], [2.471017, 2.60039, 0.010557], [2.449311, 5.312743, 0.010557], [1.090145, 1.235247, 1.910745], [9.259001, 1.235174, 1.947305], [9.245065, 3.939714, 1.947305], [3.808549, 3.967441, 1.947305], [6.512943, 1.235319, 1.947305], [2.440014, 2.573593, 3.779735], [2.449311, 5.312743, 4.081163], [5.176938, 2.615231, 3.779735], [7.906791, -0.133215, 3.779735], [7.865153, 2.603709, 3.779735], [8.723705, 2.317525, 13.650908], [2.726198, 3.432145, 13.650908], [10.327416, 4.47501, 13.650908], [7.04824, 0.152968, 13.650908], [1.090145, 1.235247, 13.952337], [2.449311, 5.312743, 11.781919], [4.632236, 3.692879, 11.818478], [6.787506, 2.059006, 11.818478], [8.984439, 0.411487, 11.818478], [8.421378, 4.214276, 11.818478], [7.088279, 0.161693, 9.88173], [1.090145, 1.235247, 9.88173], [8.683665, 2.308801, 9.88173], [2.734922, 3.392105, 9.88173], [10.318692, 4.51505, 9.88173], [8.984439, 0.411487, 7.944983], [2.984717, 1.495946, 7.944983], [2.449311, 5.312743, 7.981542], [4.632236, 3.692879, 7.944983], [6.787506, 2.059006, 7.944983], [2.726198, 3.432145, 6.112553], [10.327416, 4.47501, 6.112553], [7.04824, 0.152968, 6.112553], [1.090145, 1.235247, 5.811124], [8.723705, 2.317525, 6.112553], [2.428492, -0.114621, 15.983726], [7.876675, 5.291924, 15.983726], [5.167641, -0.123918, 15.682297], [5.176938, 2.615231, 15.983726], [5.188461, 5.303446, 15.983726], [3.808404, 1.221383, 17.816156], [6.526879, -1.46922, 17.816156], [3.794613, 6.671981, 17.816156], [6.526807, 3.953578, 17.852716], [6.540671, 6.671836, 17.816156], [5.145935, 2.588434, 0.010557], [5.161664, 5.334449, 0.010557], [2.455289, -0.145625, 0.010557], [7.907679, 5.318721, 0.010557], [5.167641, -0.123918, 0.010557], [6.526807, 3.953578, 1.910745], [6.540671, 6.671836, 1.947305], [3.808404, 1.221383, 1.947305], [6.526879, -1.46922, 1.947305], [3.794613, 6.671981, 1.947305], [7.876675, 5.291924, 3.779735], [5.167641, -0.123918, 4.081163], [10.6136, 5.333562, 3.779735], [5.188461, 5.303446, 3.779735], [2.428492, -0.114621, 3.779735], [3.287043, -0.400805, 13.650908], [8.162859, 6.150475, 13.650908], [4.890755, 1.75668, 13.650908], [4.329909, 5.58963, 13.650908], [6.526807, 3.953578, 13.952337], [5.167641, -0.123918, 11.781919], [7.350566, -1.743783, 11.818478], [4.069175, 7.495668, 11.818478], [6.266108, 5.848149, 11.818478], [2.984717, 1.495946, 11.818478], [4.369949, 5.598354, 9.88173], [6.526807, 3.953578, 9.88173], [3.247004, -0.40953, 9.88173], [8.171584, 6.110436, 9.88173], [4.88203, 1.796719, 9.88173], [6.266108, 5.848149, 7.944983], [8.421378, 4.214276, 7.944983], [5.167641, -0.123918, 7.981542], [7.350566, -1.743783, 7.944983], [4.069175, 7.495668, 7.944983], [8.162859, 6.150475, 6.112553], [4.890755, 1.75668, 6.112553], [4.329909, 5.58963, 6.112553], [6.526807, 3.953578, 5.811124], [3.287043, -0.400805, 6.112553]]}}, {"cell": "Σ5(100) twist boundary with one Si", "site": "in place of one Ir, 0.1 Å from site 1, with like sites only 2.50 Å apart, 10 neighbours at 2.37–2.82 Å and the next at 3.64", "energy_from_the_grain_eV": -0.813, "k_mesh": [4, 4, 2], "energy_eV": -1183551.072695026, "stress_GPa": [[1.421, 0.098, -0.2158], [0.098, 1.6137, 0.662], [-0.2158, 0.662, 1.041]], "total_site_moment_bohr_magnetons": 0.0, "start_made_by": "relaxation in the learned potential PET-OMat", "start_angstrom": {"symbols": ["Ir", "Ir", "Ir", "Ir", "Ir", "Ir", "Ir", "Ir", "Ir", "Ir", "Ir", "Ir", "Ir", "Ir", "Ir", "Ir", "Ir", "Ir", "Ir", "Ir", "Ir", "Ir", "Ir", "Ir", "Ir", "Ir", "Ir", "Ir", "Ir", "Ir", "Ir", "Ir", "Ir", "Ir", "Ir", "Ir", "Ir", "Ir", "Ir", "Ir", "Ir", "Ir", "Ir", "Ir", "Ir", "Ir", "Ir", "Si", "Ir", "Ir", "Ir", "Ir", "Ir", "Ir", "Ir", "Ir", "Ir", "Ir", "Ir", "Ir", "Ir", "Ir", "Ir", "Ir", "Ir", "Ir", "Ir", "Ir", "Ir", "Ir", "Ir", "Ir", "Ir", "Ir", "Ir", "Ir", "Ir", "Ir", "Ir", "Ir", "Ir", "Ir", "Ir", "Ir", "Ir", "Ir", "Ir", "Ir", "Ir", "Ir", "Ir", "Ir", "Ir", "Ir", "Ir", "Ir", "Ir", "Ir", "Ir", "Ir"], "cell": [[8.154992, -2.718331, 0.0], [2.718331, 8.154992, 0.0], [0.0, 0.0, 19.742347]], "positions": [[7.865628, 2.623401, 15.989807], [2.437642, 2.589893, 15.990464], [2.448946, 5.323032, 15.681637], [10.609227, 5.348936, 15.984312], [7.905991, -0.11436, 15.986007], [9.241534, 3.959687, 17.824954], [3.809156, 3.982415, 17.825598], [6.513415, 1.255003, 17.822987], [1.08439, 1.255862, 17.857418], [9.257472, 1.253048, 17.823405], [10.579288, 5.332256, 0.021968], [7.875199, -0.081837, 0.028729], [7.888523, 2.592638, 0.021696], [2.465552, 2.621532, 0.021236], [2.440938, 5.331501, 0.023248], [1.076285, 1.267767, 1.934642], [9.250407, 1.25552, 1.968224], [9.24419, 3.969306, 1.951745], [3.801901, 3.984658, 1.957069], [6.518484, 1.251622, 1.972328], [2.431209, 2.586888, 3.792741], [2.449972, 5.331056, 4.06082], [5.175265, 2.634281, 3.782411], [7.897531, -0.071443, 3.963041], [7.850343, 2.654452, 3.772622], [8.726411, 2.307618, 13.656573], [2.729937, 3.423529, 13.647048], [10.33709, 4.468015, 13.651567], [7.051218, 0.141355, 13.648494], [1.093892, 1.231016, 13.953432], [2.449251, 5.309669, 11.774909], [4.62519, 3.675573, 11.808123], [6.792788, 2.045717, 11.815308], [8.988269, 0.401226, 11.815218], [8.428285, 4.202505, 11.822225], [7.097465, 0.145079, 9.868773], [1.093712, 1.221542, 9.875582], [8.686888, 2.292687, 9.876353], [2.745636, 3.375569, 9.878716], [10.325417, 4.48965, 9.885618], [8.984283, 0.394673, 7.933215], [2.997007, 1.478543, 7.943949], [2.448918, 5.299187, 7.984921], [4.645208, 3.667249, 7.944305], [6.805704, 2.027315, 7.922487], [2.737898, 3.41961, 6.121114], [10.330768, 4.452864, 6.11138], [6.977194, 0.128071, 6.15403], [1.101173, 1.199416, 5.8636], [8.744253, 2.266044, 6.069556], [2.427587, -0.097356, 15.988138], [7.87265, 5.310786, 15.993829], [5.165554, -0.113303, 15.683272], [5.175276, 2.630398, 15.985435], [5.186179, 5.321422, 15.989356], [3.804985, 1.241142, 17.824248], [6.522998, -1.448713, 17.821903], [3.787536, 6.689325, 17.823689], [6.525968, 3.977004, 17.863722], [6.532638, 6.696435, 17.829408], [5.145874, 2.607948, 0.020619], [5.153227, 5.361322, 0.019041], [2.441897, -0.114371, 0.026552], [7.908978, 5.346807, 0.021565], [5.167076, -0.098327, 0.022851], [6.519919, 3.981948, 1.908782], [6.533037, 6.698375, 1.947541], [3.799619, 1.246692, 1.957324], [6.531641, -1.42327, 1.986782], [3.783901, 6.696901, 1.958536], [7.868765, 5.319326, 3.770261], [5.169255, -0.113316, 4.096666], [10.606129, 5.368521, 3.800061], [5.187481, 5.324961, 3.782439], [2.424253, -0.096044, 3.779775], [3.291447, -0.412432, 13.652623], [8.168137, 6.139584, 13.650565], [4.89629, 1.748025, 13.652017], [4.33443, 5.577135, 13.647152], [6.527489, 3.948375, 13.954954], [5.173356, -0.14009, 11.776827], [7.358067, -1.75592, 11.813533], [4.084712, 7.484177, 11.810201], [6.27347, 5.822659, 11.812476], [2.992076, 1.483473, 11.819479], [4.377305, 5.583986, 9.880349], [6.538586, 3.943426, 9.883149], [3.248611, -0.422882, 9.880802], [8.186684, 6.09314, 9.870635], [4.895375, 1.77872, 9.875049], [6.276461, 5.82514, 7.946851], [8.429709, 4.193012, 7.926799], [5.182722, -0.141236, 7.982553], [7.368635, -1.735191, 7.904924], [4.075955, 7.484634, 7.944951], [8.161592, 6.146374, 6.106672], [4.901239, 1.731548, 6.101101], [4.3353, 5.570211, 6.120838], [6.523703, 3.930033, 5.828402], [3.29636, -0.419927, 6.105223]]}, "relaxed_by_dft_angstrom": {"symbols": ["Ir", "Ir", "Ir", "Ir", "Ir", "Ir", "Ir", "Ir", "Ir", "Ir", "Ir", "Ir", "Ir", "Ir", "Ir", "Ir", "Ir", "Ir", "Ir", "Ir", "Ir", "Ir", "Ir", "Ir", "Ir", "Ir", "Ir", "Ir", "Ir", "Ir", "Ir", "Ir", "Ir", "Ir", "Ir", "Ir", "Ir", "Ir", "Ir", "Ir", "Ir", "Ir", "Ir", "Ir", "Ir", "Ir", "Ir", "Si", "Ir", "Ir", "Ir", "Ir", "Ir", "Ir", "Ir", "Ir", "Ir", "Ir", "Ir", "Ir", "Ir", "Ir", "Ir", "Ir", "Ir", "Ir", "Ir", "Ir", "Ir", "Ir", "Ir", "Ir", "Ir", "Ir", "Ir", "Ir", "Ir", "Ir", "Ir", "Ir", "Ir", "Ir", "Ir", "Ir", "Ir", "Ir", "Ir", "Ir", "Ir", "Ir", "Ir", "Ir", "Ir", "Ir", "Ir", "Ir", "Ir", "Ir", "Ir", "Ir"], "cell": [[8.154992, -2.718331, 0.0], [2.718331, 8.154992, 0.0], [0.0, 0.0, 19.742347]], "positions": [[7.864407, 2.633711, 15.99007], [2.435789, 2.598523, 15.994154], [2.448868, 5.3252, 15.682554], [10.606689, 5.355329, 15.981985], [7.902019, -0.104053, 15.985345], [9.23833, 3.969329, 17.825152], [3.804712, 3.993288, 17.823703], [6.511711, 1.264207, 17.824029], [1.081895, 1.266742, 17.856085], [9.254562, 1.262538, 17.824089], [10.577887, 5.346355, 0.022463], [7.871901, -0.072861, 0.029621], [7.885843, 2.600577, 0.020859], [2.462093, 2.629512, 0.024913], [2.438177, 5.343695, 0.023929], [1.067582, 1.284967, 1.944333], [9.251874, 1.267848, 1.967158], [9.239764, 3.985682, 1.946339], [3.799691, 3.998347, 1.953926], [6.513647, 1.265682, 1.969272], [2.439042, 2.602536, 3.785768], [2.448544, 5.3385, 4.058942], [5.1727, 2.646623, 3.785524], [7.892101, -0.038324, 4.002042], [7.847951, 2.670352, 3.763425], [8.727588, 2.299847, 13.659007], [2.739216, 3.412414, 13.646724], [10.340236, 4.457243, 13.655382], [7.055885, 0.133239, 13.644632], [1.100356, 1.225372, 13.948531], [2.454442, 5.295378, 11.777234], [4.635154, 3.666981, 11.808479], [6.797712, 2.038212, 11.810963], [8.99083, 0.391938, 11.815871], [8.433435, 4.193735, 11.821541], [7.101174, 0.135628, 9.874371], [1.097647, 1.207268, 9.877813], [8.692243, 2.282342, 9.875275], [2.752146, 3.36431, 9.879081], [10.327889, 4.472677, 9.886933], [8.992058, 0.381066, 7.936833], [2.998188, 1.465211, 7.943819], [2.447295, 5.28695, 7.980903], [4.651463, 3.660596, 7.942453], [6.80765, 2.012056, 7.909656], [2.742507, 3.40512, 6.121099], [10.340659, 4.442348, 6.110759], [6.960806, 0.09518, 6.173993], [1.09903, 1.194009, 5.866922], [8.746583, 2.239535, 6.051447], [2.424651, -0.089126, 15.987343], [7.869473, 5.320177, 15.996927], [5.161943, -0.10779, 15.683557], [5.172534, 2.637759, 15.98402], [5.180801, 5.33233, 15.991944], [3.803019, 1.249666, 17.822481], [6.520213, -1.440252, 17.822205], [3.783282, 6.699321, 17.824489], [6.523817, 3.98847, 17.865259], [6.530184, 6.706619, 17.830321], [5.140537, 2.61683, 0.019015], [5.147152, 5.372998, 0.018614], [2.439262, -0.10601, 0.025133], [7.905522, 5.35835, 0.022864], [5.165538, -0.086812, 0.023985], [6.516115, 3.992833, 1.904678], [6.533356, 6.71243, 1.951217], [3.797086, 1.252762, 1.956937], [6.527102, -1.407158, 1.992091], [3.780003, 6.711122, 1.961508], [7.859896, 5.32579, 3.762301], [5.153751, -0.104345, 4.092781], [10.592949, 5.377619, 3.802991], [5.184031, 5.337469, 3.784058], [2.41123, -0.076368, 3.783453], [3.293832, -0.419767, 13.656735], [8.172136, 6.130127, 13.650256], [4.901677, 1.742721, 13.650109], [4.33963, 5.568079, 13.645238], [6.529163, 3.946512, 13.95957], [5.178267, -0.148896, 11.775598], [7.36108, -1.766853, 11.812045], [4.08425, 7.475886, 11.815428], [6.276474, 5.815688, 11.813726], [2.999133, 1.475615, 11.817379], [4.381931, 5.57655, 9.882972], [6.545135, 3.933948, 9.878109], [3.248893, -0.433347, 9.882053], [8.188082, 6.081436, 9.869741], [4.900515, 1.76802, 9.869571], [6.286222, 5.81593, 7.940481], [8.432042, 4.17474, 7.919284], [5.186898, -0.157943, 7.980543], [7.376082, -1.746744, 7.90495], [4.078495, 7.478429, 7.943981], [8.172336, 6.132191, 6.096931], [4.895891, 1.726214, 6.098721], [4.335575, 5.561287, 6.123979], [6.519952, 3.908258, 5.834626], [3.305375, -0.4343, 6.097926]]}}, {"cell": "Σ5(100) twist boundary with one Si", "site": "in place of one Ir, 0.1 Å from site 3, with like sites only 2.70 Å apart, 12 neighbours at 2.53–2.82 Å and the next at 3.77", "energy_from_the_grain_eV": -0.168, "k_mesh": [4, 4, 2], "energy_eV": -1183550.4358017885, "stress_GPa": [[1.6528, 0.0285, 0.0602], [0.0285, 1.4915, -0.1629], [0.0602, -0.1629, 0.4447]], "total_site_moment_bohr_magnetons": 0.0, "start_made_by": "relaxation in the learned potential PET-OMat", "start_angstrom": {"symbols": ["Ir", "Ir", "Ir", "Ir", "Ir", "Ir", "Ir", "Ir", "Ir", "Ir", "Ir", "Ir", "Ir", "Ir", "Ir", "Ir", "Ir", "Ir", "Ir", "Ir", "Ir", "Ir", "Ir", "Ir", "Ir", "Ir", "Ir", "Ir", "Ir", "Ir", "Ir", "Ir", "Si", "Ir", "Ir", "Ir", "Ir", "Ir", "Ir", "Ir", "Ir", "Ir", "Ir", "Ir", "Ir", "Ir", "Ir", "Ir", "Ir", "Ir", "Ir", "Ir", "Ir", "Ir", "Ir", "Ir", "Ir", "Ir", "Ir", "Ir", "Ir", "Ir", "Ir", "Ir", "Ir", "Ir", "Ir", "Ir", "Ir", "Ir", "Ir", "Ir", "Ir", "Ir", "Ir", "Ir", "Ir", "Ir", "Ir", "Ir", "Ir", "Ir", "Ir", "Ir", "Ir", "Ir", "Ir", "Ir", "Ir", "Ir", "Ir", "Ir", "Ir", "Ir", "Ir", "Ir", "Ir", "Ir", "Ir", "Ir"], "cell": [[8.154992, -2.718331, 0.0], [2.718331, 8.154992, 0.0], [0.0, 0.0, 19.742347]], "positions": [[7.863045, 2.612253, 15.979348], [2.439153, 2.58131, 15.987469], [2.44466, 5.320438, 15.687555], [10.612149, 5.345383, 15.980014], [7.908049, -0.117348, 15.979232], [9.245604, 3.947078, 17.815947], [3.808594, 3.972306, 17.819029], [6.511459, 1.242492, 17.814288], [1.089123, 1.243258, 17.853034], [9.257282, 1.24339, 17.814887], [10.583302, 5.313155, 0.014869], [7.880353, -0.095556, 0.014484], [7.892728, 2.579649, 0.01302], [2.471434, 2.606145, 0.013991], [2.449624, 5.318578, 0.013236], [1.090526, 1.240422, 1.916513], [9.259981, 1.240344, 1.951096], [9.246115, 3.944961, 1.951606], [3.810472, 3.972744, 1.95059], [6.514926, 1.241142, 1.952645], [2.442331, 2.579553, 3.783172], [2.450363, 5.320554, 4.087977], [5.178281, 2.619981, 3.785916], [7.910695, -0.128658, 3.787235], [7.86824, 2.60913, 3.785027], [8.681293, 2.312714, 13.620967], [2.730546, 3.437893, 13.656873], [10.316052, 4.478229, 13.651161], [7.050407, 0.156705, 13.621731], [1.102517, 1.245454, 13.953898], [2.422951, 5.31478, 11.791097], [4.667358, 3.688573, 11.833813], [6.747473, 2.097694, 11.883937], [8.98655, 0.394704, 11.820025], [8.397321, 4.184669, 11.822664], [7.091993, 0.174205, 9.900987], [1.097394, 1.233989, 9.883101], [8.681272, 2.299272, 9.885584], [2.746804, 3.390068, 9.889238], [10.315529, 4.514421, 9.886505], [8.987346, 0.408923, 7.952573], [2.983751, 1.49495, 7.948461], [2.453682, 5.3088, 7.989776], [4.635737, 3.688676, 7.950076], [6.791539, 2.057207, 7.95656], [2.728786, 3.432466, 6.116108], [10.329002, 4.485554, 6.124536], [7.052459, 0.151155, 6.122462], [1.104969, 1.236779, 5.82255], [8.725628, 2.319481, 6.118849], [2.432229, -0.1069, 15.98666], [7.879375, 5.305532, 15.99059], [5.176174, -0.114332, 15.675596], [5.176985, 2.621146, 15.978922], [5.187575, 5.315117, 15.99174], [3.808497, 1.229395, 17.817682], [6.531011, -1.459177, 17.818292], [3.792384, 6.679149, 17.815497], [6.526697, 3.961225, 17.852992], [6.541156, 6.680145, 17.822307], [5.147637, 2.595498, 0.013661], [5.162515, 5.341503, 0.014122], [2.453181, -0.139052, 0.012756], [7.908622, 5.3251, 0.013082], [5.169038, -0.116565, 0.014143], [6.528371, 3.959015, 1.915078], [6.541373, 6.677646, 1.951162], [3.809157, 1.226843, 1.951389], [6.528152, -1.463576, 1.95336], [3.795811, 6.677766, 1.952341], [7.877833, 5.297236, 3.784419], [5.170221, -0.119428, 4.087473], [10.616175, 5.338265, 3.787557], [5.189163, 5.308208, 3.785753], [2.432551, -0.11029, 3.785848], [3.295887, -0.403065, 13.655887], [8.160506, 6.15352, 13.650266], [4.922974, 1.762117, 13.628259], [4.316045, 5.593721, 13.658637], [6.516683, 3.986073, 13.975318], [5.16732, -0.121797, 11.772382], [7.351698, -1.73561, 11.822123], [4.066723, 7.496652, 11.826546], [6.26538, 5.842306, 11.82412], [3.003479, 1.495244, 11.827611], [4.365643, 5.592617, 9.89255], [6.528405, 3.94405, 9.895108], [3.24698, -0.416536, 9.884935], [8.17338, 6.107787, 9.887935], [4.899273, 1.791407, 9.898581], [6.269013, 5.846454, 7.956261], [8.420619, 4.211868, 7.952052], [5.171441, -0.123076, 7.991353], [7.352637, -1.74888, 7.954027], [4.071673, 7.493015, 7.951669], [8.164279, 6.150383, 6.118999], [4.893436, 1.753882, 6.120118], [4.324371, 5.587848, 6.1225], [6.524519, 3.954669, 5.818016], [3.291394, -0.412784, 6.122148]]}, "relaxed_by_dft_angstrom": {"symbols": ["Ir", "Ir", "Ir", "Ir", "Ir", "Ir", "Ir", "Ir", "Ir", "Ir", "Ir", "Ir", "Ir", "Ir", "Ir", "Ir", "Ir", "Ir", "Ir", "Ir", "Ir", "Ir", "Ir", "Ir", "Ir", "Ir", "Ir", "Ir", "Ir", "Ir", "Ir", "Ir", "Si", "Ir", "Ir", "Ir", "Ir", "Ir", "Ir", "Ir", "Ir", "Ir", "Ir", "Ir", "Ir", "Ir", "Ir", "Ir", "Ir", "Ir", "Ir", "Ir", "Ir", "Ir", "Ir", "Ir", "Ir", "Ir", "Ir", "Ir", "Ir", "Ir", "Ir", "Ir", "Ir", "Ir", "Ir", "Ir", "Ir", "Ir", "Ir", "Ir", "Ir", "Ir", "Ir", "Ir", "Ir", "Ir", "Ir", "Ir", "Ir", "Ir", "Ir", "Ir", "Ir", "Ir", "Ir", "Ir", "Ir", "Ir", "Ir", "Ir", "Ir", "Ir", "Ir", "Ir", "Ir", "Ir", "Ir", "Ir"], "cell": [[8.154992, -2.718331, 0.0], [2.718331, 8.154992, 0.0], [0.0, 0.0, 19.742347]], "positions": [[7.867866, 2.615976, 15.981603], [2.43982, 2.58231, 15.988091], [2.450376, 5.325605, 15.684535], [10.609975, 5.345808, 15.981492], [7.909068, -0.110428, 15.980963], [9.245754, 3.948588, 17.817072], [3.807498, 3.974129, 17.819549], [6.508418, 1.244623, 17.813784], [1.087142, 1.243646, 17.851181], [9.256792, 1.243173, 17.815572], [10.583404, 5.313273, 0.012994], [7.880548, -0.093771, 0.014091], [7.89073, 2.581056, 0.012866], [2.470543, 2.606647, 0.013305], [2.446968, 5.318924, 0.013604], [1.088984, 1.241171, 1.914704], [9.259504, 1.241579, 1.952099], [9.245296, 3.946638, 1.951518], [3.809021, 3.973095, 1.950897], [6.513656, 1.242891, 1.951724], [2.442008, 2.581119, 3.78144], [2.450109, 5.321952, 4.082757], [5.176567, 2.619273, 3.7866], [7.907868, -0.126581, 3.786183], [7.86656, 2.610913, 3.785952], [8.695099, 2.314134, 13.628364], [2.728971, 3.432761, 13.656039], [10.315576, 4.478689, 13.650044], [7.053905, 0.152657, 13.624801], [1.091385, 1.243961, 13.950843], [2.427595, 5.314954, 11.789342], [4.673183, 3.681233, 11.833858], [6.75116, 2.09616, 11.932598], [8.98182, 0.405645, 11.821241], [8.394028, 4.177843, 11.820166], [7.090048, 0.17562, 9.896037], [1.099092, 1.234567, 9.882904], [8.67491, 2.297644, 9.886713], [2.7496, 3.38881, 9.887056], [10.310315, 4.515836, 9.88617], [8.987542, 0.408431, 7.953845], [2.984696, 1.49796, 7.950206], [2.457916, 5.306457, 7.988054], [4.636709, 3.688277, 7.948208], [6.793894, 2.055151, 7.956771], [2.728557, 3.429016, 6.114401], [10.331388, 4.488827, 6.124869], [7.055708, 0.146987, 6.122537], [1.108796, 1.232784, 5.818365], [8.728274, 2.318977, 6.119168], [2.42767, -0.106188, 15.982142], [7.879118, 5.305278, 15.990939], [5.174572, -0.112538, 15.678258], [5.174111, 2.626764, 15.979004], [5.187691, 5.316151, 15.99122], [3.807514, 1.228469, 17.815421], [6.529388, -1.456984, 17.816084], [3.791658, 6.679246, 17.814067], [6.528408, 3.961515, 17.85294], [6.542246, 6.68224, 17.819022], [5.145204, 2.596295, 0.011187], [5.161329, 5.342914, 0.012093], [2.453626, -0.138136, 0.010291], [7.9079, 5.326768, 0.0132], [5.168386, -0.115023, 0.012833], [6.526227, 3.96134, 1.915623], [6.540138, 6.67876, 1.949559], [3.809607, 1.227182, 1.95123], [6.527425, -1.462637, 1.951772], [3.793565, 6.678737, 1.950485], [7.875268, 5.298787, 3.782957], [5.168577, -0.119411, 4.088729], [10.61532, 5.338506, 3.787064], [5.185589, 5.310816, 3.78417], [2.432088, -0.109442, 3.784242], [3.293773, -0.404763, 13.6548], [8.167738, 6.151862, 13.653245], [4.912728, 1.756581, 13.635823], [4.314908, 5.592159, 13.657584], [6.515994, 3.983857, 13.96957], [5.176231, -0.118671, 11.774804], [7.356043, -1.732636, 11.817181], [4.067287, 7.493189, 11.824577], [6.271587, 5.832553, 11.826359], [3.00368, 1.491623, 11.822241], [4.366118, 5.591288, 9.894285], [6.530209, 3.935034, 9.894727], [3.249886, -0.421825, 9.884039], [8.171336, 6.104501, 9.884626], [4.905355, 1.78771, 9.901516], [6.269706, 5.848594, 7.952581], [8.419985, 4.210922, 7.949045], [5.170369, -0.121549, 7.989872], [7.34966, -1.752199, 7.955238], [4.072562, 7.492609, 7.953818], [8.168309, 6.150367, 6.116416], [4.892768, 1.752539, 6.119574], [4.325188, 5.5909, 6.122043], [6.524855, 3.955544, 5.82712], [3.288944, -0.413194, 6.122743]]}}], "run_times": ["r²SCAN equation of state in the DFT code (1 atoms): 7 s on 16 vCPUs (AMD EPYC).", "vibrations with the learned potential PET-OMat (108 atoms): 88 s on 16 vCPUs (AMD EPYC).", "search for sites, and vibrations, with the learned potential PET-OMat, 4 runs (88 to 108 atoms): 141 to 219 s each on 16 vCPUs (AMD EPYC, Intel Xeon).", "r²SCAN relaxation, 13 runs (88 to 108 atoms): 32 to 744 s each on 16 vCPUs (AMD EPYC, Intel Xeon).", "search for the boundary's structure with the learned potential PET-OMat, 3 runs (88 to 100 atoms): 63 to 69 s each on 16 vCPUs (AMD EPYC)."]}